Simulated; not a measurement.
{"material": "I in hcp Co at 700 K", "family": "solutes at the grain boundaries of liners, plugs and other chip metals", "design": {"metal": "hcp Co", "solute": "I", "kelvin": 700}, "subject": "A solute's segregation to high-angle grain boundaries of a metal", "method": "The DFT code: r²SCAN with PAW at 420 eV and Gaussian smearing of 0.2 eV, extrapolated to none, with spin where the host is Co, and a starting spin on solutes that may keep one. One solute lies in a crystal of 96 to 128 atoms, or at one of three high-angle boundaries in a periodic bicrystal of 80 to 112. The learned potential PET-OMat (or PET-MAD, for Ti, and for O and F in Co, Mo and W) picks up to four sites at each, and DFT relaxes them. The boundaries' widths, the harmonic vibrations and the thermal expansion come from such a potential. White and Coghlan's isotherm combines the sites. Each energy is corrected, from DFT's stress, for the strain that the cell would release if the grain could swell or the boundary widen. The boundary's stiffness is the potential's.", "check_against_measurements": {"summary": "No usable free energy of one solute was found measured in any of these metals, so the checks are on others. On fourteen pairs in Cu, Ni, Al, Pt and Nb, the change between two solutes was 0.28 eV off, against 0.46 for predicting no change, and on ten in Fe it was 0.55 against 0.35, mostly since P and S were 1.1 and 0.7 eV too strong, with nearly every large change in the right direction. The measured values were about 0.6 of ours, so the error grows with the strength. Four pairs in hcp metals were checked, which is too few for a verdict. Ca and Y in Mg (−0.37 and −0.25 eV) were near the −0.32 and −0.27 that we derived from single boundaries' profiles (Mouhib 2024, whose own value from the peak is about −0.16, and Robson 2016). Co and Cr in Zr were too strong by 1.2 and 0.5 eV, against tracer diffusion's −0.07 and 0 (Corvalán Moya 2007), and the cause is unchecked. In an as-grown Ru film, which needn't be at equilibrium, one impurity that segregates in our calculation wasn't enriched at the boundaries (Wang and co-workers). Nothing checks the deepest site or the added volume, and the clean boundaries' energies, which the reports print, failed a check against hot metals, by threefold in W and Mo.", "properties": {"free energy of segregation to the boundaries": {"bar": "unchecked", "least_change_taken_as_resolved": "0.7 eV"}}, "failed": {"a clean boundary's energy": "an error in a change of 0.60 in the logarithm, against a bar of 0.30 and 0.50 for predicting no change"}}, "limits": "Three ordered boundaries stand for a polycrystal's. The sites fill independently, so solutes neither attract nor repel one another, beyond their own images 5 to 10 Å away. Whether the solute would dissolve or precipitate isn't tested. A site is set aside if the boundary rebuilds around it and stays so without the solute. In the small cell one grain can slide about 1 Å towards a solute. Such sites are kept, and their number is rough. A solute with no preference comes out near −0.05 eV, since the sites that are counted can make several monolayers. The boundaries in Ti, hcp Co and Au include twins or other boundaries of low energy, since some that are more general rebuild in the potential. r²SCAN in the DFT code gives hcp Co a fault of −75 mJ/m², against a measured 27 (Korner 1983), and magnetises Pd, which is held nonmagnetic here. The causes are unchecked. A solute with spin starts from one state in each cell, and no lower one is sought. In test cells of non-magnetic metals, of which only Cu's had a grain boundary, other starts lowered none by more than 0.13 eV, except Co in Au (0.7 eV). At the twist boundaries of Ti and hcp Co, the k-mesh lacks some of the cell's symmetry along its long axis, which the DFT code may warn of. The effect wasn't measured.", "values": [{"property": "volume that one dissolved atom adds", "value": 11.02, "unit": "Å³"}, {"property": "free energy of segregation to the boundaries", "value": -0.44, "unit": "eV"}, {"property": "segregation energy at the deepest site that was calculated", "value": -0.527, "unit": "eV"}], "free_energy_of_segregation_eV_by_kelvin": {"400": -0.451, "500": -0.447, "600": -0.443, "700": -0.44, "800": -0.438, "900": -0.436}, "report": "Co is hcp here, with a = 2.471 Å, c = 4.017 Å and a bulk modulus of 233 GPa, and is ferromagnetic, with 1.88 µB an atom.\nIn the grain, I (in place of one Co, 12 neighbours at 2.57–2.59 Å and the next at 3.50) changes the volume by +11.02 Å³, or +104% of one Co atom's. The learned potential PET-OMat relaxed that cell, and r²SCAN relaxed it further.\nThe energy to move one I from the grain to each site, without vibrations, so that a negative one attracts it. The learned potential PET-OMat picked and first relaxed these sites, and r²SCAN in the DFT code relaxed them further wherever its forces asked for that. A site's number names a place in that clean boundary, and is the same for every solute in this metal. Its count can take in other sites that are nearly alike.\n  (11-22) twin, clean 0.46 J/m² at 0 K:\n    -0.47 eV, counted as 19.8 sites/nm² (in place of one Co, 0.1 Å from site 1, with like sites only 2.31 Å apart, 11 neighbours at 2.46–2.65 Å and the next at 3.35)\n    -0.42 eV, counted as 9.9 sites/nm² (in place of one Co, 0.0 Å from site 3, with like sites only 2.48 Å apart, 12 neighbours at 2.57–2.69 Å and the next at 3.44)\n    -0.10 eV, counted as 19.8 sites/nm² (in place of one Co, 0.1 Å from site 2, with like sites only 2.46 Å apart, 12 neighbours at 2.53–2.67 Å and the next at 3.45)\n    Sites set aside, since the metal stayed rebuilt in the potential once the solute was gone: 2.\n  (10-13) twin, clean 0.31 J/m² at 0 K:\n    -0.53 eV, counted as 5.3 sites/nm² (in place of one Co, 0.0 Å from site 4, with like sites only 2.47 Å apart, 12 neighbours at 2.57–2.67 Å and the next at 3.50)\n    -0.28 eV, counted as 10.7 sites/nm² (in place of one Co, 0.1 Å from site 1, with like sites only 2.33 Å apart, 11 neighbours at 2.46–2.62 Å and the next at 3.39)\n    -0.01 eV, counted as 16.0 sites/nm² (in place of one Co, 0.0 Å from site 2, with like sites only 2.47 Å apart, 12 neighbours at 2.51–2.74 Å and the next at 3.45)\n  Σ7(0001) twist, clean 0.39 J/m² at 0 K:\n    -0.21 eV, counted as 16.2 sites/nm² (in place of one Co, 0.4 Å from site 1, with like sites only 2.26 Å apart, 10 neighbours at 2.44–2.58 Å and the next at 3.35)\n    +0.14 eV, counted as 16.2 sites/nm² (in place of one Co, 0.0 Å from site 6, with like sites only 2.42 Å apart, 12 neighbours at 2.54–2.62 Å and the next at 3.49)\n    +0.21 eV, counted as 5.4 sites/nm² (in place of one Co, 0.0 Å from site 3, 12 neighbours at 2.48–2.65 Å and the next at 3.47)\nTo the three boundaries together, at 700 K and a quarter of a monolayer, the free energy of segregation is -0.44 eV. It would be -0.43 without the vibrations and thermal expansion, which are the learned potential's, on the structures that it relaxed.\nThe isotherm gives every solute a lone atom's energy, even on neighbouring sites. If only every second one could fill where like sites are marked as close, and no site but those listed, the free energy would be -0.38 eV.", "cells": [{"cell": "clean grain", "dft_version": "0.2.0", "k_mesh": [7, 7, 5], "energy_eV": -492626.2541884353, "stress_GPa": [[-0.0817, 0.0, -0.0], [0.0, -0.0817, -0.0], [-0.0, -0.0, -0.3744]], "total_site_moment_bohr_magnetons": 180.86, "start_made_by": "the ideal lattice", "start_angstrom": {"symbols": ["Co", "Co", "Co", "Co", "Co", "Co", "Co", "Co", "Co", "Co", "Co", "Co", "Co", "Co", "Co", "Co", "Co", "Co", "Co", "Co", "Co", "Co", "Co", "Co", "Co", "Co", "Co", "Co", "Co", "Co", "Co", "Co", "Co", "Co", "Co", "Co", "Co", "Co", "Co", "Co", "Co", "Co", "Co", "Co", "Co", "Co", "Co", "Co", "Co", "Co", "Co", "Co", "Co", "Co", "Co", "Co", "Co", "Co", "Co", "Co", "Co", "Co", "Co", "Co", "Co", "Co", "Co", "Co", "Co", "Co", "Co", "Co", "Co", "Co", "Co", "Co", "Co", "Co", "Co", "Co", "Co", "Co", "Co", "Co", "Co", "Co", "Co", "Co", "Co", "Co", "Co", "Co", "Co", "Co", "Co", "Co"], "cell": [[9.8848, 0.0, 0.0], [-4.9424, 8.560488, 0.0], [0.0, 0.0, 12.0507]], "positions": [[0.0, 0.0, 0.0], [0.0, 1.426748, 2.00845], [0.0, 0.0, 4.0169], [0.0, 1.426748, 6.02535], [0.0, 0.0, 8.0338], [0.0, 1.426748, 10.04225], [-1.2356, 2.140122, 0.0], [-1.2356, 3.56687, 2.00845], [-1.2356, 2.140122, 4.0169], [-1.2356, 3.56687, 6.02535], [-1.2356, 2.140122, 8.0338], [-1.2356, 3.56687, 10.04225], [-2.4712, 4.280244, 0.0], [-2.4712, 5.706992, 2.00845], [-2.4712, 4.280244, 4.0169], [-2.4712, 5.706992, 6.02535], [-2.4712, 4.280244, 8.0338], [-2.4712, 5.706992, 10.04225], [-3.7068, 6.420366, 0.0], [-3.7068, 7.847114, 2.00845], [-3.7068, 6.420366, 4.0169], [-3.7068, 7.847114, 6.02535], [-3.7068, 6.420366, 8.0338], [-3.7068, 7.847114, 10.04225], [2.4712, 0.0, 0.0], [2.4712, 1.426748, 2.00845], [2.4712, 0.0, 4.0169], [2.4712, 1.426748, 6.02535], [2.4712, 0.0, 8.0338], [2.4712, 1.426748, 10.04225], [1.2356, 2.140122, 0.0], [1.2356, 3.56687, 2.00845], [1.2356, 2.140122, 4.0169], [1.2356, 3.56687, 6.02535], [1.2356, 2.140122, 8.0338], [1.2356, 3.56687, 10.04225], [0.0, 4.280244, 0.0], [0.0, 5.706992, 2.00845], [0.0, 4.280244, 4.0169], [0.0, 5.706992, 6.02535], [0.0, 4.280244, 8.0338], [0.0, 5.706992, 10.04225], [-1.2356, 6.420366, 0.0], [-1.2356, 7.847114, 2.00845], [-1.2356, 6.420366, 4.0169], [-1.2356, 7.847114, 6.02535], [-1.2356, 6.420366, 8.0338], [-1.2356, 7.847114, 10.04225], [4.9424, 0.0, 0.0], [4.9424, 1.426748, 2.00845], [4.9424, 0.0, 4.0169], [4.9424, 1.426748, 6.02535], [4.9424, 0.0, 8.0338], [4.9424, 1.426748, 10.04225], [3.7068, 2.140122, 0.0], [3.7068, 3.56687, 2.00845], [3.7068, 2.140122, 4.0169], [3.7068, 3.56687, 6.02535], [3.7068, 2.140122, 8.0338], [3.7068, 3.56687, 10.04225], [2.4712, 4.280244, 0.0], [2.4712, 5.706992, 2.00845], [2.4712, 4.280244, 4.0169], [2.4712, 5.706992, 6.02535], [2.4712, 4.280244, 8.0338], [2.4712, 5.706992, 10.04225], [1.2356, 6.420366, 0.0], [1.2356, 7.847114, 2.00845], [1.2356, 6.420366, 4.0169], [1.2356, 7.847114, 6.02535], [1.2356, 6.420366, 8.0338], [1.2356, 7.847114, 10.04225], [7.4136, 0.0, 0.0], [7.4136, 1.426748, 2.00845], [7.4136, 0.0, 4.0169], [7.4136, 1.426748, 6.02535], [7.4136, 0.0, 8.0338], [7.4136, 1.426748, 10.04225], [6.178, 2.140122, 0.0], [6.178, 3.56687, 2.00845], [6.178, 2.140122, 4.0169], [6.178, 3.56687, 6.02535], [6.178, 2.140122, 8.0338], [6.178, 3.56687, 10.04225], [4.9424, 4.280244, 0.0], [4.9424, 5.706992, 2.00845], [4.9424, 4.280244, 4.0169], [4.9424, 5.706992, 6.02535], [4.9424, 4.280244, 8.0338], [4.9424, 5.706992, 10.04225], [3.7068, 6.420366, 0.0], [3.7068, 7.847114, 2.00845], [3.7068, 6.420366, 4.0169], [3.7068, 7.847114, 6.02535], [3.7068, 6.420366, 8.0338], [3.7068, 7.847114, 10.04225]]}, "relaxed_by_dft_angstrom": {"symbols": ["Co", "Co", "Co", "Co", "Co", "Co", "Co", "Co", "Co", "Co", "Co", "Co", "Co", "Co", "Co", "Co", "Co", "Co", "Co", "Co", "Co", "Co", "Co", "Co", "Co", "Co", "Co", "Co", "Co", "Co", "Co", "Co", "Co", "Co", "Co", "Co", "Co", "Co", "Co", "Co", "Co", "Co", "Co", "Co", "Co", "Co", "Co", "Co", "Co", "Co", "Co", "Co", "Co", "Co", "Co", "Co", "Co", "Co", "Co", "Co", "Co", "Co", "Co", "Co", "Co", "Co", "Co", "Co", "Co", "Co", "Co", "Co", "Co", "Co", "Co", "Co", "Co", "Co", "Co", "Co", "Co", "Co", "Co", "Co", "Co", "Co", "Co", "Co", "Co", "Co", "Co", "Co", "Co", "Co", "Co", "Co"], "cell": [[9.8848, 0.0, 0.0], [-4.9424, 8.560488, 0.0], [0.0, 0.0, 12.0507]], "positions": [[-0.0, 0.0, -0.0], [-0.0, 1.426748, 2.00845], [-0.0, 0.0, 4.0169], [-0.0, 1.426748, 6.02535], [-0.0, 0.0, 8.0338], [-0.0, 1.426748, 10.04225], [-1.2356, 2.140122, -0.0], [-1.2356, 3.56687, 2.00845], [-1.2356, 2.140122, 4.0169], [-1.2356, 3.56687, 6.02535], [-1.2356, 2.140122, 8.0338], [-1.2356, 3.56687, 10.04225], [-2.4712, 4.280244, -0.0], [-2.4712, 5.706992, 2.00845], [-2.4712, 4.280244, 4.0169], [-2.4712, 5.706992, 6.02535], [-2.4712, 4.280244, 8.0338], [-2.4712, 5.706992, 10.04225], [-3.7068, 6.420366, -0.0], [-3.7068, 7.847114, 2.00845], [-3.7068, 6.420366, 4.0169], [-3.7068, 7.847114, 6.02535], [-3.7068, 6.420366, 8.0338], [-3.7068, 7.847114, 10.04225], [2.4712, 0.0, -0.0], [2.4712, 1.426748, 2.00845], [2.4712, 0.0, 4.0169], [2.4712, 1.426748, 6.02535], [2.4712, 0.0, 8.0338], [2.4712, 1.426748, 10.04225], [1.2356, 2.140122, -0.0], [1.2356, 3.56687, 2.00845], [1.2356, 2.140122, 4.0169], [1.2356, 3.56687, 6.02535], [1.2356, 2.140122, 8.0338], [1.2356, 3.56687, 10.04225], [-0.0, 4.280244, -0.0], [-0.0, 5.706992, 2.00845], [-0.0, 4.280244, 4.0169], [-0.0, 5.706992, 6.02535], [-0.0, 4.280244, 8.0338], [-0.0, 5.706992, 10.04225], [-1.2356, 6.420366, -0.0], [-1.2356, 7.847114, 2.00845], [-1.2356, 6.420366, 4.0169], [-1.2356, 7.847114, 6.02535], [-1.2356, 6.420366, 8.0338], [-1.2356, 7.847114, 10.04225], [4.9424, 0.0, -0.0], [4.9424, 1.426748, 2.00845], [4.9424, 0.0, 4.0169], [4.9424, 1.426748, 6.02535], [4.9424, 0.0, 8.0338], [4.9424, 1.426748, 10.04225], [3.7068, 2.140122, -0.0], [3.7068, 3.56687, 2.00845], [3.7068, 2.140122, 4.0169], [3.7068, 3.56687, 6.02535], [3.7068, 2.140122, 8.0338], [3.7068, 3.56687, 10.04225], [2.4712, 4.280244, -0.0], [2.4712, 5.706992, 2.00845], [2.4712, 4.280244, 4.0169], [2.4712, 5.706992, 6.02535], [2.4712, 4.280244, 8.0338], [2.4712, 5.706992, 10.04225], [1.2356, 6.420366, -0.0], [1.2356, 7.847114, 2.00845], [1.2356, 6.420366, 4.0169], [1.2356, 7.847114, 6.02535], [1.2356, 6.420366, 8.0338], [1.2356, 7.847114, 10.04225], [7.4136, 0.0, -0.0], [7.4136, 1.426748, 2.00845], [7.4136, 0.0, 4.0169], [7.4136, 1.426748, 6.02535], [7.4136, 0.0, 8.0338], [7.4136, 1.426748, 10.04225], [6.178, 2.140122, -0.0], [6.178, 3.56687, 2.00845], [6.178, 2.140122, 4.0169], [6.178, 3.56687, 6.02535], [6.178, 2.140122, 8.0338], [6.178, 3.56687, 10.04225], [4.9424, 4.280244, -0.0], [4.9424, 5.706992, 2.00845], [4.9424, 4.280244, 4.0169], [4.9424, 5.706992, 6.02535], [4.9424, 4.280244, 8.0338], [4.9424, 5.706992, 10.04225], [3.7068, 6.420366, -0.0], [3.7068, 7.847114, 2.00845], [3.7068, 6.420366, 4.0169], [3.7068, 7.847114, 6.02535], [3.7068, 6.420366, 8.0338], [3.7068, 7.847114, 10.04225]]}}, {"cell": "grain with one I", "site": "in place of one Co, 12 neighbours at 2.57–2.59 Å and the next at 3.50", "energy_from_the_grain_eV": 0.0, "dft_version": "0.2.0", "k_mesh": [7, 7, 5], "energy_eV": -495018.92579026386, "stress_GPa": [[-2.6127, -0.0, -0.0], [-0.0, -2.6127, -0.0], [-0.0, -0.0, -2.8536]], "total_site_moment_bohr_magnetons": 177.96, "start_made_by": "relaxation in the learned potential PET-OMat", "start_angstrom": {"symbols": ["I", "Co", "Co", "Co", "Co", "Co", "Co", "Co", "Co", "Co", "Co", "Co", "Co", "Co", "Co", "Co", "Co", "Co", "Co", "Co", "Co", "Co", "Co", "Co", "Co", "Co", "Co", "Co", "Co", "Co", "Co", "Co", "Co", "Co", "Co", "Co", "Co", "Co", "Co", "Co", "Co", "Co", "Co", "Co", "Co", "Co", "Co", "Co", "Co", "Co", "Co", "Co", "Co", "Co", "Co", "Co", "Co", "Co", "Co", "Co", "Co", "Co", "Co", "Co", "Co", "Co", "Co", "Co", "Co", "Co", "Co", "Co", "Co", "Co", "Co", "Co", "Co", "Co", "Co", "Co", "Co", "Co", "Co", "Co", "Co", "Co", "Co", "Co", "Co", "Co", "Co", "Co", "Co", "Co", "Co", "Co"], "cell": [[9.8848, 0.0, 0.0], [-4.9424, 8.560488, 0.0], [0.0, 0.0, 12.0507]], "positions": [[0.000944, 0.003896, 0.004883], [0.000944, 1.4866, 2.113193], [0.000944, 0.003896, 4.033677], [0.000944, 1.432407, 6.030233], [0.000944, 0.003896, 8.026789], [0.000944, 1.4866, 9.947273], [-1.282637, 2.225244, 0.004883], [-1.236253, 3.579443, 2.024278], [-1.243771, 2.149265, 4.038245], [-1.23399, 3.575644, 6.030233], [-1.243771, 2.149265, 8.022221], [-1.236253, 3.579443, 10.036188], [-2.46432, 4.287567, 0.004883], [-2.46354, 5.705167, 2.024278], [-2.471644, 4.283339, 4.025924], [-2.465699, 5.709026, 6.030233], [-2.471644, 4.283339, 8.034542], [-2.46354, 5.705167, 10.036188], [-3.659503, 6.342096, 0.004883], [-3.657397, 7.823033, 2.113193], [-3.70587, 6.413745, 4.038245], [-3.704329, 7.850129, 6.030233], [-3.70587, 6.413745, 8.022221], [-3.657397, 7.823033, 9.947273], [2.566478, 0.004837, 0.004883], [2.478325, 1.434213, 2.018876], [2.481245, 0.009167, 4.038245], [2.476021, 1.432883, 6.030233], [2.481245, 0.009167, 8.022221], [2.478325, 1.434213, 10.04159], [1.284526, 2.225244, 0.004883], [1.238141, 3.579443, 2.024278], [1.24566, 2.149265, 4.038245], [1.235878, 3.575644, 6.030233], [1.24566, 2.149265, 8.022221], [1.238141, 3.579443, 10.036188], [0.000944, 4.288464, 0.004883], [0.000944, 5.710888, 2.014896], [0.000944, 4.284723, 4.023847], [0.000944, 5.710888, 6.030233], [0.000944, 4.284723, 8.036619], [0.000944, 5.710888, 10.04557], [-1.230911, 6.4221, 0.004883], [-1.226343, 7.848055, 2.024278], [-1.234151, 6.423971, 4.023847], [-1.230764, 7.847995, 6.030233], [-1.234151, 6.423971, 8.036619], [-1.226343, 7.848055, 10.036188], [4.943344, -0.002957, 0.004883], [4.943344, 1.427947, 2.01273], [4.943344, 0.005499, 4.025924], [4.943344, 1.431655, 6.030233], [4.943344, 0.005499, 8.034542], [4.943344, 1.427947, 10.047737], [3.715267, 2.148362, 0.004883], [3.705409, 3.572115, 2.01273], [3.709742, 2.145172, 4.019129], [3.708619, 3.570261, 6.030233], [3.709742, 2.145172, 8.041337], [3.705409, 3.572115, 10.047737], [2.466209, 4.287567, 0.004883], [2.465429, 5.705167, 2.024278], [2.473532, 4.283339, 4.025924], [2.467587, 5.709026, 6.030233], [2.473532, 4.283339, 8.034542], [2.465429, 5.705167, 10.036188], [1.2328, 6.4221, 0.004883], [1.228232, 7.848055, 2.024278], [1.236039, 6.423971, 4.023847], [1.232653, 7.847995, 6.030233], [1.236039, 6.423971, 8.036619], [1.228232, 7.848055, 10.036188], [7.32021, 0.004837, 0.004883], [7.408363, 1.434213, 2.018876], [7.405443, 0.009167, 4.038245], [7.410667, 1.432883, 6.030233], [7.405443, 0.009167, 8.022221], [7.408363, 1.434213, 10.04159], [6.171421, 2.148362, 0.004883], [6.18128, 3.572115, 2.01273], [6.176946, 2.145172, 4.019129], [6.178069, 3.570261, 6.030233], [6.176946, 2.145172, 8.041337], [6.18128, 3.572115, 10.047737], [4.943344, 4.275453, 0.004883], [4.943344, 5.703751, 2.018876], [4.943344, 4.281833, 4.019129], [4.943344, 5.706411, 6.030233], [4.943344, 4.281833, 8.041337], [4.943344, 5.703751, 10.04159], [3.661391, 6.342096, 0.004883], [3.659285, 7.823033, 2.113193], [3.707758, 6.413745, 4.038245], [3.706217, 7.850129, 6.030233], [3.707758, 6.413745, 8.022221], [3.659285, 7.823033, 9.947273]]}, "relaxed_by_dft_angstrom": {"symbols": ["I", "Co", "Co", "Co", "Co", "Co", "Co", "Co", "Co", "Co", "Co", "Co", "Co", "Co", "Co", "Co", "Co", "Co", "Co", "Co", "Co", "Co", "Co", "Co", "Co", "Co", "Co", "Co", "Co", "Co", "Co", "Co", "Co", "Co", "Co", "Co", "Co", "Co", "Co", "Co", "Co", "Co", "Co", "Co", "Co", "Co", "Co", "Co", "Co", "Co", "Co", "Co", "Co", "Co", "Co", "Co", "Co", "Co", "Co", "Co", "Co", "Co", "Co", "Co", "Co", "Co", "Co", "Co", "Co", "Co", "Co", "Co", "Co", "Co", "Co", "Co", "Co", "Co", "Co", "Co", "Co", "Co", "Co", "Co", "Co", "Co", "Co", "Co", "Co", "Co", "Co", "Co", "Co", "Co", "Co", "Co"], "cell": [[9.8848, 0.0, 0.0], [-4.9424, 8.560488, 0.0], [0.0, 0.0, 12.0507]], "positions": [[0.000944, 0.003896, 0.004883], [0.000944, 1.48247, 2.135456], [0.000944, 0.003896, 4.052562], [0.000944, 1.44216, 6.030233], [0.000944, 0.003896, 8.007904], [0.000944, 1.48247, 9.92501], [-1.284069, 2.227507, 0.004883], [-1.236214, 3.584828, 2.02171], [-1.245974, 2.153443, 4.038516], [-1.232483, 3.578749, 6.030233], [-1.245974, 2.153443, 8.02195], [-1.236214, 3.584828, 10.038756], [-2.467695, 4.285619, 0.004883], [-2.458857, 5.702508, 2.02171], [-2.472661, 4.282752, 4.029934], [-2.462256, 5.708779, 6.030233], [-2.472661, 4.282752, 8.030532], [-2.458857, 5.702508, 10.038756], [-3.658259, 6.339725, 0.004883], [-3.660973, 7.825097, 2.135456], [-3.703353, 6.409748, 4.038516], [-3.695883, 7.845253, 6.030233], [-3.703353, 6.409748, 8.02195], [-3.660973, 7.825097, 9.92501], [2.569154, 0.004945, 0.004883], [2.482334, 1.436527, 2.021021], [2.485965, 0.008986, 4.038516], [2.475634, 1.432659, 6.030233], [2.485965, 0.008986, 8.02195], [2.482334, 1.436527, 10.039445], [1.285958, 2.227507, 0.004883], [1.238102, 3.584828, 2.02171], [1.247862, 2.153443, 4.038516], [1.234371, 3.578749, 6.030233], [1.247862, 2.153443, 8.02195], [1.238102, 3.584828, 10.038756], [0.000944, 4.308677, 0.004883], [0.000944, 5.710888, 2.03129], [0.000944, 4.285303, 4.031544], [0.000944, 5.710888, 6.030233], [0.000944, 4.285303, 8.028922], [0.000944, 5.710888, 10.029176], [-1.213406, 6.411994, 0.004883], [-1.221699, 7.845328, 2.02171], [-1.233649, 6.423681, 4.031544], [-1.228829, 7.845137, 6.030233], [-1.233649, 6.423681, 8.028922], [-1.221699, 7.845328, 10.038756], [4.943344, 0.00094, 0.004883], [4.943344, 1.428568, 2.016522], [4.943344, 0.006673, 4.029934], [4.943344, 1.428363, 6.030233], [4.943344, 0.006673, 8.030532], [4.943344, 1.428568, 10.043944], [3.718926, 2.150474, 0.004883], [3.705946, 3.571805, 2.016522], [3.711687, 2.146295, 4.018771], [3.705768, 3.571907, 6.030233], [3.711687, 2.146295, 8.041695], [3.705946, 3.571805, 10.043944], [2.469584, 4.285619, 0.004883], [2.460745, 5.702508, 2.02171], [2.474549, 4.282752, 4.029934], [2.464144, 5.708779, 6.030233], [2.474549, 4.282752, 8.030532], [2.460745, 5.702508, 10.038756], [1.215295, 6.411994, 0.004883], [1.223587, 7.845328, 2.02171], [1.235537, 6.423681, 4.031544], [1.230717, 7.845137, 6.030233], [1.235537, 6.423681, 8.028922], [1.223587, 7.845328, 10.038756], [7.317534, 0.004945, 0.004883], [7.404355, 1.436527, 2.021021], [7.400723, 0.008986, 4.038516], [7.411054, 1.432659, 6.030233], [7.400723, 0.008986, 8.02195], [7.404355, 1.436527, 10.039445], [6.167762, 2.150474, 0.004883], [6.180743, 3.571805, 2.016522], [6.175001, 2.146295, 4.018771], [6.18092, 3.571907, 6.030233], [6.175001, 2.146295, 8.041695], [6.180743, 3.571805, 10.043944], [4.943344, 4.271229, 0.004883], [4.943344, 5.699123, 2.021021], [4.943344, 4.279587, 4.018771], [4.943344, 5.706858, 6.030233], [4.943344, 4.279587, 8.041695], [4.943344, 5.699123, 10.039445], [3.660147, 6.339725, 0.004883], [3.662862, 7.825097, 2.135456], [3.705242, 6.409748, 4.038516], [3.697771, 7.845253, 6.030233], [3.705242, 6.409748, 8.02195], [3.662862, 7.825097, 9.92501]]}}, {"cell": "clean (11-22) twin boundary", "dft_version": "0.2.0", "k_mesh": [5, 5, 2], "energy_eV": -410519.5424346271, "stress_GPa": [[1.3604, -0.0, -0.0], [-0.0, 0.4799, -0.1752], [-0.0, -0.1752, 0.0908]], "total_site_moment_bohr_magnetons": 152.52, "start_made_by": "relaxation in the learned potential PET-OMat", "start_angstrom": {"symbols": ["Co", "Co", "Co", "Co", "Co", "Co", "Co", "Co", "Co", "Co", "Co", "Co", "Co", "Co", "Co", "Co", "Co", "Co", "Co", "Co", "Co", "Co", "Co", "Co", "Co", "Co", "Co", "Co", "Co", "Co", "Co", "Co", "Co", "Co", "Co", "Co", "Co", "Co", "Co", "Co", "Co", "Co", "Co", "Co", "Co", "Co", "Co", "Co", "Co", "Co", "Co", "Co", "Co", "Co", "Co", "Co", "Co", "Co", "Co", "Co", "Co", "Co", "Co", "Co", "Co", "Co", "Co", "Co", "Co", "Co", "Co", "Co", "Co", "Co", "Co", "Co", "Co", "Co", "Co", "Co"], "cell": [[4.280244, 4.716176, -0.0], [-4.280244, 4.716176, -0.0], [0.0, 0.786029, 21.322806]], "positions": [[0.723944, 2.575243, 16.57412], [1.429356, 4.933331, 16.57412], [-1.423323, 6.639956, 17.659697], [-0.703622, 8.998044, 17.659697], [-3.556902, 5.983425, 18.693677], [1.429957, 3.625337, 18.693677], [2.86173, 5.321001, 19.757704], [-0.70843, 7.679089, 19.757704], [0.722395, 4.665199, 20.803039], [-2.849339, 7.023287, 20.803039], [2.862517, 3.218918, 0.538792], [-0.709217, 5.577006, 0.538792], [0.721608, 2.563116, 1.584127], [-2.848552, 4.921204, 1.584127], [-1.41678, 6.616868, 2.648154], [3.570079, 4.25878, 2.648154], [0.716799, 1.244161, 3.682134], [1.4365, 3.602249, 3.682134], [-1.416178, 5.308874, 4.767712], [-0.710766, 7.666962, 4.767712], [3.580911, 5.60091, 15.579038], [-1.427612, 7.958998, 15.579038], [0.703545, 3.863299, 14.423604], [-2.830489, 6.221387, 14.423604], [-1.425213, 7.945922, 13.262714], [-0.701731, 5.587834, 13.262714], [0.724181, 2.568097, 12.275909], [1.429119, 4.926185, 12.275909], [-1.421159, 6.626844, 11.177672], [-0.705785, 8.984932, 11.177672], [0.718963, 1.257273, 10.164159], [1.434337, 3.615361, 10.164159], [-1.415941, 5.31602, 9.065922], [-0.711003, 7.674108, 9.065922], [0.714909, 4.65437, 8.079118], [1.438391, 2.296283, 8.079118], [2.843667, 4.020818, 6.918227], [-0.690367, 6.378906, 6.918227], [1.440789, 2.283207, 5.762793], [-3.567734, 4.641295, 5.762793], [0.723944, 7.291419, 16.57412], [-2.850888, 4.933331, 16.57412], [2.856921, 6.639956, 17.659697], [-0.703622, 4.281868, 17.659697], [0.723342, 5.983425, 18.693677], [1.429957, 8.341513, 18.693677], [-1.418514, 5.321001, 19.757704], [-0.70843, 2.962913, 19.757704], [0.722395, 9.381375, 20.803039], [1.430905, 7.023287, 20.803039], [-1.417727, 3.218918, 0.538792], [-0.709217, 0.86083, 0.538792], [0.721608, 7.279292, 1.584127], [1.431692, 4.921204, 1.584127], [-1.41678, 1.900692, 2.648154], [-0.710165, 4.25878, 2.648154], [0.716799, 5.960337, 3.682134], [-2.843743, 3.602249, 3.682134], [2.864065, 5.308874, 4.767712], [-0.710766, 2.950786, 4.767712], [-0.699333, 5.60091, 15.579038], [-1.427612, 3.242822, 15.579038], [0.703545, 8.579475, 14.423604], [1.449755, 6.221387, 14.423604], [-1.425213, 3.229747, 13.262714], [3.578513, 5.587834, 13.262714], [0.724181, 7.284273, 12.275909], [-2.851125, 4.926185, 12.275909], [2.859085, 6.626844, 11.177672], [-0.705785, 4.268756, 11.177672], [0.718963, 5.973449, 10.164159], [-2.845907, 3.615361, 10.164159], [2.864303, 5.31602, 9.065922], [-0.711003, 2.957932, 9.065922], [-3.565335, 4.65437, 8.079118], [1.438391, 7.012458, 8.079118], [-1.436577, 4.020818, 6.918227], [-0.690367, 1.66273, 6.918227], [1.440789, 6.999383, 5.762793], [0.71251, 4.641295, 5.762793]]}, "relaxed_by_dft_angstrom": {"symbols": ["Co", "Co", "Co", "Co", "Co", "Co", "Co", "Co", "Co", "Co", "Co", "Co", "Co", "Co", "Co", "Co", "Co", "Co", "Co", "Co", "Co", "Co", "Co", "Co", "Co", "Co", "Co", "Co", "Co", "Co", "Co", "Co", "Co", "Co", "Co", "Co", "Co", "Co", "Co", "Co", "Co", "Co", "Co", "Co", "Co", "Co", "Co", "Co", "Co", "Co", "Co", "Co", "Co", "Co", "Co", "Co", "Co", "Co", "Co", "Co", "Co", "Co", "Co", "Co", "Co", "Co", "Co", "Co", "Co", "Co", "Co", "Co", "Co", "Co", "Co", "Co", "Co", "Co", "Co", "Co"], "cell": [[4.280244, 4.716176, 0.0], [-4.280244, 4.716176, 0.0], [0.0, 0.786029, 21.322806]], "positions": [[0.732962, 2.529974, 16.562484], [1.420337, 4.888062, 16.562484], [-1.426936, 6.599823, 17.658093], [-0.700009, 8.957911, 17.658093], [-3.56011, 5.962594, 18.68955], [1.433165, 3.604506, 18.68955], [2.861705, 5.31477, 19.758347], [-0.708406, 7.672858, 19.758347], [0.724321, 4.660887, 20.80102], [-2.851266, 7.018975, 20.80102], [2.864443, 3.22323, 0.540811], [-0.711144, 5.581318, 0.540811], [0.721583, 2.569347, 1.583484], [-2.848528, 4.927435, 1.583484], [-1.419988, 6.637699, 2.652281], [3.573287, 4.279611, 2.652281], [0.713186, 1.284294, 3.683738], [1.440113, 3.642382, 3.683738], [-1.40716, 5.354143, 4.779347], [-0.719785, 7.712231, 4.779347], [3.563577, 5.572901, 15.574572], [-1.410278, 7.930989, 15.574572], [0.697778, 3.814383, 14.421093], [-2.824722, 6.172471, 14.421093], [-1.410593, 7.943969, 13.262418], [-0.716351, 5.585881, 13.262418], [0.733114, 2.537089, 12.284213], [1.420186, 4.895177, 12.284213], [-1.429402, 6.611504, 11.176826], [-0.697543, 8.969592, 11.176826], [0.71072, 1.272613, 10.165005], [1.442579, 3.630701, 10.165005], [-1.407008, 5.347028, 9.057618], [-0.719936, 7.705116, 9.057618], [0.729529, 4.656324, 8.079413], [1.423771, 2.298236, 8.079413], [2.8379, 4.069734, 6.920738], [-0.6846, 6.427822, 6.920738], [1.423455, 2.311216, 5.76726], [-3.5504, 4.669304, 5.76726], [0.732962, 7.24615, 16.562484], [-2.859907, 4.888062, 16.562484], [2.853308, 6.599823, 17.658093], [-0.700009, 4.241735, 17.658093], [0.720134, 5.962594, 18.68955], [1.433165, 8.320682, 18.68955], [-1.418539, 5.31477, 19.758347], [-0.708406, 2.956682, 19.758347], [0.724321, 9.377063, 20.80102], [1.428978, 7.018975, 20.80102], [-1.415801, 3.22323, 0.540811], [-0.711144, 0.865142, 0.540811], [0.721583, 7.285523, 1.583484], [1.431716, 4.927435, 1.583484], [-1.419988, 1.921523, 2.652281], [-0.706957, 4.279611, 2.652281], [0.713186, 6.00047, 3.683738], [-2.840131, 3.642382, 3.683738], [2.873084, 5.354143, 4.779347], [-0.719785, 2.996055, 4.779347], [-0.716667, 5.572901, 15.574572], [-1.410278, 3.214813, 15.574572], [0.697778, 8.530559, 14.421093], [1.455522, 6.172471, 14.421093], [-1.410593, 3.227793, 13.262418], [3.563893, 5.585881, 13.262418], [0.733114, 7.253265, 12.284213], [-2.860058, 4.895177, 12.284213], [2.850842, 6.611504, 11.176826], [-0.697543, 4.253416, 11.176826], [0.71072, 5.988789, 10.165005], [-2.837665, 3.630701, 10.165005], [2.873236, 5.347028, 9.057618], [-0.719936, 2.98894, 9.057618], [-3.550715, 4.656324, 8.079413], [1.423771, 7.014412, 8.079413], [-1.442344, 4.069734, 6.920738], [-0.6846, 1.711646, 6.920738], [1.423455, 7.027392, 5.76726], [0.729844, 4.669304, 5.76726]]}}, {"cell": "(11-22) twin boundary with one I", "site": "in place of one Co, 0.1 Å from site 1, with like sites only 2.31 Å apart, 11 neighbours at 2.46–2.65 Å and the next at 3.35", "energy_from_the_grain_eV": -0.474, "dft_version": "0.2.0", "k_mesh": [5, 5, 2], "energy_eV": -412912.687003901, "stress_GPa": [[-1.8515, 0.0313, 0.0579], [0.0313, -2.5306, 0.1462], [0.0579, 0.1462, -2.9727]], "total_site_moment_bohr_magnetons": 149.69, "start_made_by": "relaxation in the learned potential PET-OMat", "start_angstrom": {"symbols": ["Co", "Co", "Co", "Co", "Co", "Co", "Co", "Co", "Co", "Co", "Co", "Co", "Co", "Co", "Co", "Co", "Co", "Co", "Co", "Co", "Co", "Co", "Co", "Co", "Co", "Co", "Co", "Co", "Co", "Co", "Co", "Co", "Co", "Co", "Co", "Co", "Co", "Co", "Co", "Co", "Co", "Co", "Co", "Co", "Co", "Co", "Co", "Co", "Co", "Co", "Co", "Co", "Co", "Co", "Co", "Co", "Co", "Co", "Co", "Co", "Co", "Co", "Co", "Co", "Co", "Co", "Co", "Co", "Co", "Co", "Co", "Co", "Co", "Co", "Co", "I", "Co", "Co", "Co", "Co"], "cell": [[4.280244, 4.716176, 0.0], [-4.280244, 4.716176, 0.0], [0.0, 0.786029, 21.322806]], "positions": [[0.730679, 2.534109, 16.581501], [1.421201, 4.892784, 16.579687], [-1.428469, 6.604446, 17.670557], [-0.69747, 8.963677, 17.669216], [-3.560346, 5.967472, 18.695778], [1.437134, 3.61033, 18.694025], [2.862837, 5.319562, 19.758755], [-0.702584, 7.678982, 19.756513], [0.72656, 4.665539, 20.794074], [-2.844192, 7.026415, 20.792596], [2.869339, 3.228285, 0.527461], [-0.702063, 5.587745, 0.526385], [0.726857, 2.575858, 1.566269], [-2.838493, 4.93959, 1.560653], [-1.411248, 6.647633, 2.625974], [3.586409, 4.288792, 2.625704], [0.726891, 1.294306, 3.661827], [1.456684, 3.649502, 3.654328], [-1.396049, 5.364021, 4.731621], [-0.703527, 7.723471, 4.750813], [3.563745, 5.579361, 15.600045], [-1.414319, 7.935938, 15.599266], [0.690951, 3.810834, 14.452836], [-2.82745, 6.172551, 14.454126], [-1.415181, 7.93155, 13.296784], [-0.720968, 5.5763, 13.297986], [0.725381, 2.52638, 12.324075], [1.419261, 4.881607, 12.334866], [-1.435217, 6.598823, 11.22095], [-0.699535, 8.966912, 11.22831], [0.717053, 1.276374, 10.21492], [1.445211, 3.62157, 10.209776], [-1.399949, 5.331786, 9.086294], [-0.788708, 7.720345, 9.128395], [0.708497, 4.541448, 8.081947], [1.452428, 2.302683, 8.100454], [2.85776, 4.076157, 6.908631], [-0.764419, 6.39527, 6.859567], [1.443291, 2.335921, 5.748316], [-3.527174, 4.687684, 5.732178], [0.729829, 7.250347, 16.58158], [-2.859067, 4.892441, 16.580098], [2.851444, 6.604596, 17.671161], [-0.697438, 4.247122, 17.668666], [0.719643, 5.96696, 18.695493], [1.436948, 8.326577, 18.694197], [-1.417222, 5.319766, 19.758426], [-0.702855, 2.962787, 19.756817], [0.726801, 9.383845, 20.793872], [1.435956, 7.025333, 20.79134], [-1.412354, 3.228494, 0.52836], [-0.702655, 0.873537, 0.527072], [0.728978, 7.291836, 1.559949], [1.443733, 4.932259, 1.558146], [-1.412262, 1.92341, 2.631955], [-0.69642, 4.284569, 2.620645], [0.718856, 5.997269, 3.636234], [-2.830268, 3.654682, 3.641496], [2.895613, 5.345459, 4.748997], [-0.699635, 3.009974, 4.735856], [-0.717676, 5.578356, 15.598849], [-1.415391, 3.218256, 15.599314], [0.692865, 8.530022, 14.451802], [1.450589, 6.170615, 14.452355], [-1.418362, 3.21569, 13.296494], [3.557646, 5.580184, 13.299945], [0.725945, 7.242678, 12.330995], [-2.866967, 4.888332, 12.326896], [2.844521, 6.599429, 11.22163], [-0.707179, 4.23827, 11.229587], [0.683898, 5.925973, 10.274022], [-2.83767, 3.679123, 10.271252], [2.900556, 5.2825, 9.117923], [-0.651865, 2.980284, 9.135649], [-3.559096, 4.785393, 8.080098], [1.395348, 7.021691, 8.050571], [-1.404388, 4.118884, 6.856065], [-0.583874, 1.727351, 6.836217], [1.442391, 7.027067, 5.616462], [0.743316, 4.668914, 5.735068]]}, "relaxed_by_dft_angstrom": {"symbols": ["Co", "Co", "Co", "Co", "Co", "Co", "Co", "Co", "Co", "Co", "Co", "Co", "Co", "Co", "Co", "Co", "Co", "Co", "Co", "Co", "Co", "Co", "Co", "Co", "Co", "Co", "Co", "Co", "Co", "Co", "Co", "Co", "Co", "Co", "Co", "Co", "Co", "Co", "Co", "Co", "Co", "Co", "Co", "Co", "Co", "Co", "Co", "Co", "Co", "Co", "Co", "Co", "Co", "Co", "Co", "Co", "Co", "Co", "Co", "Co", "Co", "Co", "Co", "Co", "Co", "Co", "Co", "Co", "Co", "Co", "Co", "Co", "Co", "Co", "Co", "I", "Co", "Co", "Co", "Co"], "cell": [[4.280244, 4.716176, 0.0], [-4.280244, 4.716176, 0.0], [0.0, 0.786029, 21.322806]], "positions": [[0.724603, 2.520871, 16.58467], [1.418606, 4.88048, 16.583162], [-1.437226, 6.594076, 17.669851], [-0.695417, 8.955536, 17.672677], [-3.57054, 5.969168, 18.698092], [1.440577, 3.610086, 18.694731], [2.853599, 5.31773, 19.759102], [-0.702611, 7.676602, 19.755503], [0.715142, 4.662451, 20.785946], [-2.843022, 7.027067, 20.788855], [2.859266, 3.238325, 0.520286], [-0.700865, 5.597214, 0.521345], [0.717934, 2.590752, 1.557827], [-2.841991, 4.958884, 1.554741], [-1.417886, 6.658084, 2.607363], [3.580263, 4.30337, 2.607557], [0.721628, 1.314153, 3.651957], [1.454989, 3.666622, 3.640499], [-1.403824, 5.379116, 4.702517], [-0.708938, 7.743744, 4.736463], [3.562114, 5.566997, 15.61081], [-1.418988, 7.928397, 15.614134], [0.689049, 3.800318, 14.468659], [-2.825683, 6.164964, 14.463828], [-1.412883, 7.921497, 13.313552], [-0.715685, 5.597629, 13.302168], [0.734821, 2.521148, 12.339661], [1.416411, 4.882809, 12.356443], [-1.420154, 6.60915, 11.22653], [-0.702915, 8.975903, 11.253612], [0.725758, 1.242341, 10.239529], [1.441531, 3.59846, 10.227435], [-1.37794, 5.304683, 9.1293], [-0.756063, 7.715284, 9.130858], [0.695772, 4.483385, 8.054086], [1.512858, 2.290033, 8.117775], [2.885392, 4.079918, 6.886373], [-0.763615, 6.380632, 6.853767], [1.45774, 2.373836, 5.75519], [-3.542435, 4.71148, 5.706791], [0.722573, 7.237034, 16.582843], [-2.86049, 4.880781, 16.582411], [2.841469, 6.594445, 17.673245], [-0.695522, 4.238566, 17.671945], [0.70885, 5.967412, 18.697378], [1.438633, 8.3277, 18.696575], [-1.426939, 5.318781, 19.756709], [-0.702173, 2.960433, 19.754287], [0.716775, 9.385381, 20.789866], [1.435514, 7.024343, 20.784128], [-1.424706, 3.235091, 0.518224], [-0.703319, 0.888321, 0.520869], [0.722294, 7.30336, 1.550517], [1.44212, 4.943588, 1.545579], [-1.420308, 1.933421, 2.624575], [-0.702609, 4.28836, 2.603424], [0.71182, 6.004856, 3.624529], [-2.844944, 3.678988, 3.631217], [2.885804, 5.35873, 4.739435], [-0.703385, 3.034439, 4.715314], [-0.71812, 5.562833, 15.604093], [-1.421261, 3.208252, 15.616179], [0.686192, 8.51924, 14.463336], [1.455481, 6.164888, 14.463237], [-1.408381, 3.220468, 13.321742], [3.563159, 5.58511, 13.308743], [0.744869, 7.254087, 12.338474], [-2.856365, 4.88942, 12.341856], [2.854999, 6.592896, 11.238223], [-0.709117, 4.234583, 11.242678], [0.704068, 5.880987, 10.306321], [-2.836834, 3.664494, 10.254681], [2.883506, 5.234405, 9.13971], [-0.643703, 2.946371, 9.151712], [-3.555162, 4.823684, 8.062937], [1.418169, 6.993674, 8.03667], [-1.451047, 4.161625, 6.849535], [-0.564552, 1.76189, 6.827726], [1.445093, 7.046084, 5.574643], [0.741219, 4.670071, 5.715802]]}}, {"cell": "(11-22) twin boundary with one I", "site": "in place of one Co, 0.0 Å from site 3, with like sites only 2.48 Å apart, 12 neighbours at 2.57–2.69 Å and the next at 3.44", "energy_from_the_grain_eV": -0.415, "dft_version": "0.2.0", "k_mesh": [5, 5, 2], "energy_eV": -412912.6369261389, "stress_GPa": [[-1.8645, -0.1332, -0.0175], [-0.1332, -2.5044, 0.0098], [-0.0175, 0.0098, -2.8179]], "total_site_moment_bohr_magnetons": 149.66, "start_made_by": "relaxation in the learned potential PET-OMat", "start_angstrom": {"symbols": ["Co", "Co", "Co", "Co", "Co", "Co", "Co", "Co", "Co", "Co", "Co", "Co", "Co", "Co", "Co", "Co", "Co", "Co", "Co", "Co", "Co", "Co", "Co", "Co", "Co", "Co", "Co", "Co", "Co", "Co", "Co", "Co", "Co", "Co", "Co", "Co", "Co", "Co", "Co", "Co", "Co", "Co", "Co", "Co", "Co", "Co", "Co", "Co", "Co", "Co", "Co", "Co", "Co", "Co", "Co", "Co", "Co", "Co", "Co", "Co", "Co", "Co", "Co", "I", "Co", "Co", "Co", "Co", "Co", "Co", "Co", "Co", "Co", "Co", "Co", "Co", "Co", "Co", "Co", "Co"], "cell": [[4.280244, 4.716176, 0.0], [-4.280244, 4.716176, 0.0], [0.0, 0.786029, 21.322806]], "positions": [[0.754844, 2.527814, 16.60889], [1.426253, 4.843965, 16.674776], [-1.424046, 6.599813, 17.707073], [-0.703276, 8.958938, 17.708932], [-3.560837, 5.964544, 18.73036], [1.435837, 3.603153, 18.735414], [2.861058, 5.317698, 19.794979], [-0.704006, 7.674904, 19.795796], [0.723701, 4.659725, 20.832362], [-2.84762, 7.016852, 20.833401], [2.863471, 3.222802, 0.564097], [-0.707442, 5.581433, 0.565226], [0.720313, 2.569096, 1.601022], [-2.845112, 4.927554, 1.600582], [-1.421072, 6.637231, 2.663494], [3.576151, 4.279241, 2.662715], [0.711883, 1.282779, 3.688539], [1.443611, 3.641284, 3.687577], [-1.407557, 5.353693, 4.778079], [-0.71714, 7.712298, 4.777129], [3.659201, 5.540835, 15.643714], [-1.400491, 7.921911, 15.595829], [0.644386, 3.69262, 14.426469], [-2.819346, 6.174917, 14.425552], [-1.402788, 7.946478, 13.253111], [-0.797262, 5.57597, 13.217642], [0.754752, 2.543329, 12.248368], [1.425692, 4.859804, 12.182473], [-1.426732, 6.621318, 11.138864], [-0.70035, 8.97954, 11.136569], [0.709621, 1.283616, 10.135492], [1.444819, 3.637617, 10.128752], [-1.404619, 5.359649, 9.030066], [-0.716345, 7.716655, 9.030148], [0.729538, 4.663565, 8.058265], [1.426308, 2.304678, 8.057283], [2.836948, 4.073345, 6.907148], [-0.681287, 6.431811, 6.905438], [1.426381, 2.308445, 5.757616], [-3.550876, 4.665457, 5.758734], [0.704986, 7.296533, 16.673857], [-2.846815, 4.889297, 16.611179], [2.860634, 6.59953, 17.693617], [-0.689412, 4.241308, 17.715982], [0.724259, 5.968744, 18.7382], [1.440938, 8.325631, 18.740004], [-1.41677, 5.318503, 19.79614], [-0.706798, 2.954368, 19.793971], [0.723276, 9.378258, 20.832347], [1.431961, 7.019332, 20.834154], [-1.416601, 3.223122, 0.564693], [-0.707885, 0.865427, 0.565062], [0.720433, 7.285628, 1.6012], [1.435241, 4.926779, 1.600735], [-1.421088, 1.920802, 2.663551], [-0.704078, 4.279242, 2.662955], [0.711765, 5.998713, 3.687512], [-2.836696, 3.641997, 3.687252], [2.873257, 5.352991, 4.777882], [-0.716926, 2.996667, 4.777112], [-0.800595, 5.55157, 15.629298], [-1.362815, 3.261653, 15.654931], [0.725617, 8.606503, 14.425673], [1.493319, 6.128023, 14.429545], [-1.364473, 3.286624, 13.192859], [3.660815, 5.564284, 13.203504], [0.704308, 7.311795, 12.184445], [-2.846458, 4.904532, 12.24485], [2.857189, 6.620775, 11.153202], [-0.686963, 4.262182, 11.129141], [0.715452, 6.003843, 10.126471], [-2.829842, 3.643891, 10.123567], [2.872276, 5.359283, 9.031304], [-0.719081, 2.995199, 9.031733], [-3.551092, 4.668683, 8.058941], [1.423998, 7.024175, 8.054221], [-1.44347, 4.073749, 6.906956], [-0.681942, 1.715362, 6.905589], [1.427161, 7.024211, 5.754989], [0.729381, 4.666698, 5.758412]]}, "relaxed_by_dft_angstrom": {"symbols": ["Co", "Co", "Co", "Co", "Co", "Co", "Co", "Co", "Co", "Co", "Co", "Co", "Co", "Co", "Co", "Co", "Co", "Co", "Co", "Co", "Co", "Co", "Co", "Co", "Co", "Co", "Co", "Co", "Co", "Co", "Co", "Co", "Co", "Co", "Co", "Co", "Co", "Co", "Co", "Co", "Co", "Co", "Co", "Co", "Co", "Co", "Co", "Co", "Co", "Co", "Co", "Co", "Co", "Co", "Co", "Co", "Co", "Co", "Co", "Co", "Co", "Co", "Co", "I", "Co", "Co", "Co", "Co", "Co", "Co", "Co", "Co", "Co", "Co", "Co", "Co", "Co", "Co", "Co", "Co"], "cell": [[4.280244, 4.716176, 0.0], [-4.280244, 4.716176, 0.0], [0.0, 0.786029, 21.322806]], "positions": [[0.754225, 2.528949, 16.642712], [1.429496, 4.839109, 16.668245], [-1.413704, 6.592399, 17.709435], [-0.713991, 8.952243, 17.707157], [-3.559405, 5.960461, 18.744184], [1.436948, 3.590926, 18.747062], [2.862678, 5.311268, 19.810973], [-0.704517, 7.653719, 19.795505], [0.718072, 4.656981, 20.840725], [-2.845939, 7.005259, 20.840726], [2.85811, 3.221121, 0.569471], [-0.703932, 5.58111, 0.573732], [0.71438, 2.573238, 1.605173], [-2.841752, 4.927634, 1.604233], [-1.429045, 6.63878, 2.665239], [3.580383, 4.275622, 2.661623], [0.703637, 1.294384, 3.689295], [1.446383, 3.650564, 3.689706], [-1.413749, 5.365983, 4.779368], [-0.717497, 7.7223, 4.777565], [3.670134, 5.547205, 15.64248], [-1.39189, 7.919332, 15.600897], [0.662825, 3.624269, 14.433494], [-2.788886, 6.171542, 14.42941], [-1.392454, 7.95871, 13.247752], [-0.77698, 5.573993, 13.206982], [0.757319, 2.560365, 12.218292], [1.427432, 4.871523, 12.190948], [-1.416519, 6.62229, 11.128943], [-0.712556, 8.980358, 11.140518], [0.710695, 1.285333, 10.125711], [1.44459, 3.636001, 10.118098], [-1.401105, 5.359356, 9.017123], [-0.723078, 7.70723, 9.023861], [0.726917, 4.650445, 8.048676], [1.426113, 2.287282, 8.052767], [2.830664, 4.080977, 6.899056], [-0.677686, 6.4452, 6.89762], [1.424774, 2.32209, 5.751396], [-3.557018, 4.677408, 5.751814], [0.701365, 7.31134, 16.708722], [-2.851598, 4.887693, 16.627273], [2.858209, 6.594968, 17.713788], [-0.704179, 4.220668, 17.729707], [0.728272, 5.950288, 18.749778], [1.434549, 8.308373, 18.753126], [-1.417808, 5.31637, 19.806295], [-0.705266, 2.938124, 19.803522], [0.717468, 9.377242, 20.84497], [1.433448, 7.008477, 20.841248], [-1.422633, 3.226281, 0.570086], [-0.706393, 0.862038, 0.573138], [0.715801, 7.290484, 1.606013], [1.43766, 4.924373, 1.601778], [-1.429096, 1.923144, 2.66448], [-0.700432, 4.275471, 2.663471], [0.704223, 6.009364, 3.687304], [-2.834249, 3.652101, 3.6895], [2.868446, 5.363925, 4.777289], [-0.71779, 3.008233, 4.780107], [-0.78118, 5.521973, 15.623399], [-1.370545, 3.255831, 15.661737], [0.763675, 8.635902, 14.426], [1.471987, 6.140697, 14.430723], [-1.365873, 3.305182, 13.195686], [3.672911, 5.588341, 13.207979], [0.704038, 7.343486, 12.152211], [-2.850584, 4.916928, 12.228854], [2.855323, 6.623987, 11.134982], [-0.702139, 4.247284, 11.111794], [0.718223, 5.992419, 10.116663], [-2.837629, 3.636551, 10.108171], [2.872472, 5.358551, 9.014162], [-0.71878, 2.98735, 9.016506], [-3.558328, 4.663831, 8.051559], [1.422428, 7.012662, 8.049875], [-1.453633, 4.087346, 6.901796], [-0.683346, 1.72471, 6.897714], [1.427677, 7.035844, 5.746879], [0.722266, 4.681497, 5.748759]]}}, {"cell": "(11-22) twin boundary with one I", "site": "in place of one Co, 0.1 Å from site 2, with like sites only 2.46 Å apart, 12 neighbours at 2.53–2.67 Å and the next at 3.45", "energy_from_the_grain_eV": -0.096, "dft_version": "0.2.0", "k_mesh": [5, 5, 2], "energy_eV": -412912.3057285143, "stress_GPa": [[-1.9129, 0.0069, 0.0371], [0.0069, -2.5798, 0.2961], [0.0371, 0.2961, -3.0329]], "total_site_moment_bohr_magnetons": 149.76, "start_made_by": "relaxation in the learned potential PET-OMat", "start_angstrom": {"symbols": ["Co", "Co", "Co", "Co", "Co", "Co", "Co", "Co", "Co", "Co", "Co", "Co", "Co", "Co", "Co", "Co", "Co", "Co", "Co", "I", "Co", "Co", "Co", "Co", "Co", "Co", "Co", "Co", "Co", "Co", "Co", "Co", "Co", "Co", "Co", "Co", "Co", "Co", "Co", "Co", "Co", "Co", "Co", "Co", "Co", "Co", "Co", "Co", "Co", "Co", "Co", "Co", "Co", "Co", "Co", "Co", "Co", "Co", "Co", "Co", "Co", "Co", "Co", "Co", "Co", "Co", "Co", "Co", "Co", "Co", "Co", "Co", "Co", "Co", "Co", "Co", "Co", "Co", "Co", "Co"], "cell": [[4.280244, 4.716176, 0.0], [-4.280244, 4.716176, 0.0], [0.0, 0.786029, 21.322806]], "positions": [[0.73245, 2.533457, 16.563119], [1.422876, 4.892526, 16.561894], [-1.427254, 6.604623, 17.652445], [-0.695818, 8.964619, 17.649988], [-3.559783, 5.968904, 18.678316], [1.438898, 3.611052, 18.676073], [2.864066, 5.322923, 19.739335], [-0.702623, 7.680442, 19.736027], [0.729355, 4.665605, 20.775781], [-2.843498, 7.026274, 20.774657], [2.870272, 3.227719, 0.503037], [-0.696765, 5.585615, 0.497694], [0.728494, 2.577552, 1.547274], [-2.843731, 4.936326, 1.540489], [-1.431817, 6.600318, 2.542755], [3.586309, 4.341285, 2.547005], [0.730262, 1.307373, 3.656939], [1.384314, 3.673209, 3.626692], [-1.408256, 5.28805, 4.764963], [-0.698439, 7.731541, 4.818605], [3.566144, 5.579072, 15.581321], [-1.413375, 7.93522, 15.581976], [0.695221, 3.808694, 14.433464], [-2.825752, 6.166402, 14.432897], [-1.413623, 7.92711, 13.281187], [-0.719145, 5.569863, 13.281072], [0.729708, 2.520951, 12.309712], [1.418522, 4.879867, 12.309161], [-1.433757, 6.592754, 11.20811], [-0.699954, 8.951179, 11.209573], [0.704406, 1.249715, 10.203252], [1.440649, 3.610108, 10.199102], [-1.416886, 5.321105, 9.1081], [-0.721787, 7.688707, 9.104832], [0.720381, 4.629181, 8.120265], [1.419162, 2.26609, 8.137764], [2.782444, 4.134242, 7.048849], [-0.706246, 6.3699, 7.048875], [1.325366, 2.364599, 5.831296], [-3.45239, 4.799554, 5.837305], [0.732095, 7.249639, 16.563049], [-2.857088, 4.892522, 16.562144], [2.852563, 6.605336, 17.652994], [-0.695379, 4.247557, 17.650493], [0.720933, 5.967591, 18.678355], [1.437581, 8.327311, 18.675799], [-1.417982, 5.319805, 19.73877], [-0.701614, 2.9678, 19.736904], [0.726537, 9.382056, 20.777552], [1.435639, 7.030801, 20.775037], [-1.410988, 3.230878, 0.514501], [-0.705024, 0.877286, 0.507038], [0.732468, 7.295369, 1.553372], [1.446119, 4.93985, 1.538511], [-1.39748, 1.942283, 2.618279], [-0.687143, 4.297766, 2.620685], [0.780225, 5.96434, 3.618484], [-2.761106, 3.684246, 3.620928], [2.886253, 5.457496, 4.77974], [-0.700949, 3.020636, 4.761786], [-0.714556, 5.579086, 15.580857], [-1.413252, 3.219013, 15.582465], [0.695036, 8.524184, 14.433894], [1.455503, 6.165837, 14.432917], [-1.412522, 3.21029, 13.281825], [3.5621, 5.569057, 13.280892], [0.727494, 7.236766, 12.310966], [-2.86034, 4.877523, 12.309773], [2.844668, 6.595745, 11.21212], [-0.698421, 4.233318, 11.209221], [0.704204, 5.965823, 10.198099], [-2.841208, 3.60476, 10.20346], [2.872955, 5.336295, 9.109018], [-0.7241, 2.97075, 9.101284], [-3.552286, 4.62235, 8.125086], [1.422404, 6.989959, 8.119241], [-1.411949, 4.055771, 6.954623], [-0.682474, 1.712871, 6.950951], [1.52002, 7.036329, 5.82724], [0.735714, 4.722258, 5.775455]]}, "relaxed_by_dft_angstrom": {"symbols": ["Co", "Co", "Co", "Co", "Co", "Co", "Co", "Co", "Co", "Co", "Co", "Co", "Co", "Co", "Co", "Co", "Co", "Co", "Co", "I", "Co", "Co", "Co", "Co", "Co", "Co", "Co", "Co", "Co", "Co", "Co", "Co", "Co", "Co", "Co", "Co", "Co", "Co", "Co", "Co", "Co", "Co", "Co", "Co", "Co", "Co", "Co", "Co", "Co", "Co", "Co", "Co", "Co", "Co", "Co", "Co", "Co", "Co", "Co", "Co", "Co", "Co", "Co", "Co", "Co", "Co", "Co", "Co", "Co", "Co", "Co", "Co", "Co", "Co", "Co", "Co", "Co", "Co", "Co", "Co"], "cell": [[4.280244, 4.716176, 0.0], [-4.280244, 4.716176, 0.0], [0.0, 0.786029, 21.322806]], "positions": [[0.72848, 2.523065, 16.553815], [1.423542, 4.88651, 16.555633], [-1.432939, 6.595881, 17.642565], [-0.69107, 8.962249, 17.644986], [-3.567021, 5.975076, 18.671514], [1.444161, 3.617189, 18.665073], [2.858766, 5.321321, 19.729435], [-0.70169, 7.690429, 19.727531], [0.725439, 4.653862, 20.752897], [-2.84087, 7.037024, 20.763691], [2.870178, 3.241079, 0.489213], [-0.695799, 5.602381, 0.483883], [0.727041, 2.596979, 1.534944], [-2.841711, 4.966151, 1.536742], [-1.423012, 6.593041, 2.519059], [3.584566, 4.358821, 2.541193], [0.736573, 1.314372, 3.643685], [1.387788, 3.688468, 3.617346], [-1.393346, 5.287544, 4.735029], [-0.687496, 7.756339, 4.806185], [3.569707, 5.574366, 15.583085], [-1.418687, 7.932301, 15.585678], [0.687461, 3.791775, 14.435798], [-2.817434, 6.149484, 14.434298], [-1.417494, 7.921957, 13.283869], [-0.714186, 5.559653, 13.282359], [0.72827, 2.514907, 12.320531], [1.421968, 4.870598, 12.315471], [-1.439434, 6.57768, 11.22258], [-0.696877, 8.930734, 11.215232], [0.706268, 1.242072, 10.227772], [1.437967, 3.607874, 10.202148], [-1.419417, 5.306344, 9.123368], [-0.733013, 7.674566, 9.104696], [0.718409, 4.612437, 8.130539], [1.402902, 2.223832, 8.141995], [2.779833, 4.141551, 7.072081], [-0.730657, 6.341185, 7.038234], [1.325781, 2.423183, 5.838634], [-3.433845, 4.894147, 5.898942], [0.728261, 7.2397, 16.556872], [-2.855402, 4.886299, 16.55772], [2.84578, 6.597318, 17.643222], [-0.690111, 4.243021, 17.643874], [0.713965, 5.972102, 18.671819], [1.441818, 8.337681, 18.669519], [-1.423024, 5.31802, 19.725378], [-0.700682, 2.974825, 19.727047], [0.725418, 9.381927, 20.756881], [1.43647, 7.040691, 20.764148], [-1.414292, 3.233016, 0.493403], [-0.700508, 0.893445, 0.492986], [0.738601, 7.314077, 1.541551], [1.437257, 4.971392, 1.516034], [-1.396526, 1.944683, 2.606261], [-0.692494, 4.302841, 2.602053], [0.785084, 5.952535, 3.600918], [-2.765144, 3.698664, 3.632985], [2.896517, 5.478759, 4.802087], [-0.693172, 3.037688, 4.754279], [-0.710999, 5.574361, 15.58292], [-1.418387, 3.215968, 15.585117], [0.688391, 8.506168, 14.439401], [1.46401, 6.147261, 14.43564], [-1.417619, 3.202193, 13.284674], [3.568, 5.56008, 13.280683], [0.724498, 7.224936, 12.327498], [-2.859348, 4.866531, 12.322869], [2.840356, 6.580054, 11.228338], [-0.695852, 4.220785, 11.222327], [0.696285, 5.961683, 10.209275], [-2.839652, 3.589791, 10.22316], [2.878714, 5.330256, 9.133934], [-0.723444, 2.95899, 9.115201], [-3.543922, 4.580915, 8.165431], [1.415507, 6.962002, 8.130749], [-1.398473, 4.0287, 6.96306], [-0.697314, 1.707163, 6.972254], [1.521084, 7.069602, 5.83763], [0.744295, 4.767731, 5.774081]]}}, {"cell": "clean (10-13) twin boundary", "dft_version": "0.2.0", "k_mesh": [5, 4, 2], "energy_eV": -492624.10364061885, "stress_GPa": [[1.2645, -0.041, 0.0491], [-0.041, -0.2056, 0.6245], [0.0491, 0.6245, -1.3736]], "total_site_moment_bohr_magnetons": 182.85, "start_made_by": "relaxation in the learned potential PET-OMat", "start_angstrom": {"symbols": ["Co", "Co", "Co", "Co", "Co", "Co", "Co", "Co", "Co", "Co", "Co", "Co", "Co", "Co", "Co", "Co", "Co", "Co", "Co", "Co", "Co", "Co", "Co", "Co", "Co", "Co", "Co", "Co", "Co", "Co", "Co", "Co", "Co", "Co", "Co", "Co", "Co", "Co", "Co", "Co", "Co", "Co", "Co", "Co", "Co", "Co", "Co", "Co", "Co", "Co", "Co", "Co", "Co", "Co", "Co", "Co", "Co", "Co", "Co", "Co", "Co", "Co", "Co", "Co", "Co", "Co", "Co", "Co", "Co", "Co", "Co", "Co", "Co", "Co", "Co", "Co", "Co", "Co", "Co", "Co", "Co", "Co", "Co", "Co", "Co", "Co", "Co", "Co", "Co", "Co", "Co", "Co", "Co", "Co", "Co", "Co"], "cell": [[7.4136, -0.0, -0.0], [-1.2356, 7.573413, -0.0], [-1.215007, 3.408036, 18.323157]], "positions": [[-0.071308, 6.622977, 14.481164], [2.400143, 10.134631, 14.23582], [1.165683, 8.470798, 15.61734], [-0.070311, 4.372035, 15.399248], [2.402095, 10.296046, 16.721732], [1.16606, 6.199172, 16.549107], [-0.068477, 4.54036, 17.865821], [-0.068237, 8.03134, 17.679883], [2.383431, 2.960263, 0.669732], [2.383671, 6.451243, 0.483794], [1.149134, 4.792431, 1.800508], [-0.086902, 0.695556, 1.627882], [2.385504, 6.619567, 2.950367], [1.149511, 2.520805, 2.732275], [-0.084949, 0.856972, 4.113794], [2.386501, 4.368625, 3.86845], [3.635179, 8.303129, 13.210129], [1.162331, 4.779273, 13.293184], [-0.075213, 2.949952, 12.064503], [-0.074289, 6.498415, 12.054003], [1.15883, 4.775444, 10.830948], [1.159183, 8.288173, 10.879035], [2.392717, 6.615387, 9.615849], [1.15929, 2.550564, 9.904503], [1.155904, 8.441039, 8.445111], [-0.077523, 4.376215, 8.733765], [1.156011, 2.70343, 7.470579], [1.156364, 6.216159, 7.518666], [2.389483, 4.493188, 6.295611], [2.390407, 8.041651, 6.285111], [1.152863, 6.21233, 5.05643], [1.151215, 2.688474, 5.139485], [2.399892, 6.622977, 14.481164], [4.871343, 10.134631, 14.23582], [3.636883, 8.470798, 15.61734], [2.400889, 4.372035, 15.399248], [4.873295, 10.296046, 16.721732], [3.63726, 6.199172, 16.549107], [2.402723, 4.54036, 17.865821], [2.402963, 8.03134, 17.679883], [4.854631, 2.960263, 0.669732], [4.854871, 6.451243, 0.483794], [3.620334, 4.792431, 1.800508], [2.384298, 0.695556, 1.627882], [4.856704, 6.619567, 2.950367], [3.620711, 2.520805, 2.732275], [2.386251, 0.856972, 4.113794], [4.857701, 4.368625, 3.86845], [-1.307221, 8.303129, 13.210129], [3.633531, 4.779273, 13.293184], [2.395987, 2.949952, 12.064503], [2.396911, 6.498415, 12.054003], [3.63003, 4.775444, 10.830948], [3.630383, 8.288173, 10.879035], [4.863917, 6.615387, 9.615849], [3.63049, 2.550564, 9.904503], [3.627104, 8.441039, 8.445111], [2.393677, 4.376215, 8.733765], [3.627211, 2.70343, 7.470579], [3.627564, 6.216159, 7.518666], [4.860683, 4.493188, 6.295611], [4.861607, 8.041651, 6.285111], [3.624063, 6.21233, 5.05643], [3.622415, 2.688474, 5.139485], [4.871092, 6.622977, 14.481164], [-0.071057, 10.134631, 14.23582], [-1.305517, 8.470798, 15.61734], [4.872089, 4.372035, 15.399248], [-0.069105, 10.296046, 16.721732], [-1.30514, 6.199172, 16.549107], [4.873923, 4.54036, 17.865821], [4.874163, 8.03134, 17.679883], [-0.087769, 2.960263, 0.669732], [-0.087529, 6.451243, 0.483794], [6.091534, 4.792431, 1.800508], [4.855498, 0.695556, 1.627882], [-0.085696, 6.619567, 2.950367], [6.091911, 2.520805, 2.732275], [4.857451, 0.856972, 4.113794], [-0.084699, 4.368625, 3.86845], [1.163979, 8.303129, 13.210129], [6.104731, 4.779273, 13.293184], [4.867187, 2.949952, 12.064503], [4.868111, 6.498415, 12.054003], [6.10123, 4.775444, 10.830948], [-1.312017, 8.288173, 10.879035], [-0.078483, 6.615387, 9.615849], [6.10169, 2.550564, 9.904503], [-1.315296, 8.441039, 8.445111], [4.864877, 4.376215, 8.733765], [6.098411, 2.70343, 7.470579], [6.098764, 6.216159, 7.518666], [-0.081717, 4.493188, 6.295611], [-0.080793, 8.041651, 6.285111], [6.095263, 6.21233, 5.05643], [6.093615, 2.688474, 5.139485]]}, "relaxed_by_dft_angstrom": {"symbols": ["Co", "Co", "Co", "Co", "Co", "Co", "Co", "Co", "Co", "Co", "Co", "Co", "Co", "Co", "Co", "Co", "Co", "Co", "Co", "Co", "Co", "Co", "Co", "Co", "Co", "Co", "Co", "Co", "Co", "Co", "Co", "Co", "Co", "Co", "Co", "Co", "Co", "Co", "Co", "Co", "Co", "Co", "Co", "Co", "Co", "Co", "Co", "Co", "Co", "Co", "Co", "Co", "Co", "Co", "Co", "Co", "Co", "Co", "Co", "Co", "Co", "Co", "Co", "Co", "Co", "Co", "Co", "Co", "Co", "Co", "Co", "Co", "Co", "Co", "Co", "Co", "Co", "Co", "Co", "Co", "Co", "Co", "Co", "Co", "Co", "Co", "Co", "Co", "Co", "Co", "Co", "Co", "Co", "Co", "Co", "Co"], "cell": [[7.4136, 0.0, 0.0], [-1.2356, 7.573413, 0.0], [-1.215007, 3.408036, 18.323157]], "positions": [[-0.06932, 6.64885, 14.47396], [2.400984, 10.188951, 14.239893], [1.166637, 8.493924, 15.610114], [-0.069882, 4.396785, 15.414468], [2.402877, 10.306472, 16.720107], [1.166482, 6.215333, 16.553379], [-0.067511, 4.54457, 17.866509], [-0.068581, 8.035026, 17.674411], [2.383775, 2.956576, 0.675203], [2.382705, 6.447033, 0.483105], [1.148712, 4.776269, 1.796236], [-0.087683, 0.68513, 1.629508], [2.385076, 6.594818, 2.935146], [1.148557, 2.497679, 2.739501], [-0.08579, 0.802652, 4.109722], [2.384514, 4.342753, 3.875654], [3.637808, 8.35349, 13.205769], [1.164238, 4.825351, 13.292336], [-0.073833, 2.960245, 12.063854], [-0.073758, 6.544958, 12.053278], [1.159217, 4.806254, 10.841246], [1.15712, 8.32475, 10.874947], [2.392562, 6.612077, 9.636264], [1.158405, 2.586865, 9.895426], [1.156789, 8.404738, 8.454189], [-0.077368, 4.379525, 8.713351], [1.158074, 2.666853, 7.474667], [1.155977, 6.185349, 7.508368], [2.388952, 4.446644, 6.296336], [2.389027, 8.031358, 6.285761], [1.150956, 6.166251, 5.057279], [1.148586, 2.638112, 5.143846], [2.40188, 6.64885, 14.47396], [4.872184, 10.188951, 14.239893], [3.637837, 8.493924, 15.610114], [2.401318, 4.396785, 15.414468], [4.874077, 10.306472, 16.720107], [3.637682, 6.215333, 16.553379], [2.403689, 4.54457, 17.866509], [2.402619, 8.035026, 17.674411], [4.854975, 2.956576, 0.675203], [4.853905, 6.447033, 0.483105], [3.619912, 4.776269, 1.796236], [2.383517, 0.68513, 1.629508], [4.856276, 6.594818, 2.935146], [3.619757, 2.497679, 2.739501], [2.38541, 0.802652, 4.109722], [4.855714, 4.342753, 3.875654], [-1.304592, 8.35349, 13.205769], [3.635438, 4.825351, 13.292336], [2.397367, 2.960245, 12.063854], [2.397442, 6.544958, 12.053278], [3.630417, 4.806254, 10.841246], [3.62832, 8.32475, 10.874947], [4.863762, 6.612077, 9.636264], [3.629605, 2.586865, 9.895426], [3.627989, 8.404738, 8.454189], [2.393832, 4.379525, 8.713351], [3.629274, 2.666853, 7.474667], [3.627177, 6.185349, 7.508368], [4.860152, 4.446644, 6.296336], [4.860227, 8.031358, 6.285761], [3.622156, 6.166251, 5.057279], [3.619786, 2.638112, 5.143846], [4.87308, 6.64885, 14.47396], [-0.070216, 10.188951, 14.239893], [-1.304563, 8.493924, 15.610114], [4.872518, 4.396785, 15.414468], [-0.068323, 10.306472, 16.720107], [-1.304718, 6.215333, 16.553379], [4.874889, 4.54457, 17.866509], [4.873819, 8.035026, 17.674411], [-0.087425, 2.956576, 0.675203], [-0.088495, 6.447033, 0.483105], [6.091112, 4.776269, 1.796236], [4.854717, 0.68513, 1.629508], [-0.086124, 6.594818, 2.935146], [6.090957, 2.497679, 2.739501], [4.85661, 0.802652, 4.109722], [-0.086686, 4.342753, 3.875654], [1.166608, 8.35349, 13.205769], [6.106638, 4.825351, 13.292336], [4.868567, 2.960245, 12.063854], [4.868642, 6.544958, 12.053278], [6.101617, 4.806254, 10.841246], [-1.31408, 8.32475, 10.874947], [-0.078638, 6.612077, 9.636264], [6.100805, 2.586865, 9.895426], [-1.314411, 8.404738, 8.454189], [4.865032, 4.379525, 8.713351], [6.100474, 2.666853, 7.474667], [6.098377, 6.185349, 7.508368], [-0.082248, 4.446644, 6.296336], [-0.082173, 8.031358, 6.285761], [6.093356, 6.166251, 5.057279], [6.090986, 2.638112, 5.143846]]}}, {"cell": "(10-13) twin boundary with one I", "site": "in place of one Co, 0.0 Å from site 4, with like sites only 2.47 Å apart, 12 neighbours at 2.57–2.67 Å and the next at 3.50", "energy_from_the_grain_eV": -0.527, "dft_version": "0.2.0", "k_mesh": [5, 4, 2], "energy_eV": -495017.31933528127, "stress_GPa": [[-1.6415, 0.0005, 0.0277], [0.0005, -2.1039, 0.6964], [0.0277, 0.6964, -3.9533]], "total_site_moment_bohr_magnetons": 179.65, "start_made_by": "relaxation in the learned potential PET-OMat", "start_angstrom": {"symbols": ["Co", "Co", "Co", "Co", "Co", "Co", "Co", "Co", "Co", "Co", "Co", "Co", "Co", "Co", "Co", "Co", "Co", "Co", "Co", "Co", "Co", "Co", "Co", "Co", "Co", "Co", "Co", "Co", "Co", "I", "Co", "Co", "Co", "Co", "Co", "Co", "Co", "Co", "Co", "Co", "Co", "Co", "Co", "Co", "Co", "Co", "Co", "Co", "Co", "Co", "Co", "Co", "Co", "Co", "Co", "Co", "Co", "Co", "Co", "Co", "Co", "Co", "Co", "Co", "Co", "Co", "Co", "Co", "Co", "Co", "Co", "Co", "Co", "Co", "Co", "Co", "Co", "Co", "Co", "Co", "Co", "Co", "Co", "Co", "Co", "Co", "Co", "Co", "Co", "Co", "Co", "Co", "Co", "Co", "Co", "Co"], "cell": [[7.4136, 0.0, 0.0], [-1.2356, 7.573413, 0.0], [-1.215007, 3.408036, 18.323157]], "positions": [[-0.066001, 6.657202, 14.485381], [2.404133, 10.196841, 14.253355], [1.169227, 8.501457, 15.621348], [-0.067122, 4.403703, 15.420767], [2.404743, 10.313803, 16.721859], [1.168559, 6.221193, 16.55431], [-0.067709, 4.550251, 17.858884], [-0.067712, 8.040464, 17.669907], [2.382876, 2.96359, 0.66328], [2.383588, 6.450306, 0.473287], [1.147401, 4.782985, 1.77986], [-0.085497, 0.691144, 1.617446], [2.385385, 6.593863, 2.917173], [1.140328, 2.50871, 2.719969], [-0.083786, 0.790987, 4.100236], [2.374366, 4.341427, 3.848392], [3.642697, 8.359218, 13.235847], [1.165853, 4.83283, 13.308983], [-0.072866, 2.967194, 12.086321], [-0.074183, 6.5504, 12.075382], [1.157812, 4.816108, 10.866245], [1.150501, 8.332233, 10.920154], [2.39139, 6.618486, 9.664526], [1.148918, 2.598225, 9.921842], [1.115977, 8.446298, 8.581161], [-0.08049, 4.379609, 8.731049], [1.149462, 2.672941, 7.486862], [1.113723, 6.117388, 7.576078], [2.382256, 4.445106, 6.299849], [2.391289, 8.088243, 6.2947], [1.109097, 6.096642, 4.99671], [1.139127, 2.640044, 5.137822], [2.405718, 6.654113, 14.487968], [4.875521, 10.195729, 14.251484], [3.639656, 8.501124, 15.621129], [2.403599, 4.402597, 15.420032], [4.876392, 10.31251, 16.718785], [3.641422, 6.220649, 16.553798], [2.405225, 4.552846, 17.856508], [2.404863, 8.038854, 17.672227], [4.85831, 2.962942, 0.661542], [4.857935, 6.449921, 0.47151], [3.620873, 4.784614, 1.780007], [2.383869, 0.687019, 1.601076], [4.864037, 6.594832, 2.907831], [3.622862, 2.503692, 2.710838], [2.346586, 0.833863, 3.990815], [4.869201, 4.350068, 3.853778], [-1.2989, 8.362282, 13.21486], [3.638058, 4.832735, 13.30846], [2.396505, 2.970648, 12.085672], [2.397741, 6.549938, 12.074872], [3.630682, 4.818652, 10.86654], [3.625891, 8.332003, 10.922066], [4.868658, 6.616775, 9.670311], [3.63009, 2.594307, 9.930035], [3.667839, 8.44345, 8.580578], [2.381694, 4.383529, 8.750958], [3.626679, 2.770707, 7.553549], [3.666675, 6.108172, 7.575535], [4.874314, 4.425179, 6.29894], [4.948452, 8.00267, 6.288507], [3.662094, 6.087885, 4.997609], [3.61798, 2.740084, 5.074282], [4.87819, 6.656857, 14.485606], [-0.067213, 10.195745, 14.251694], [-1.301937, 8.501746, 15.613275], [4.875075, 4.403578, 15.42054], [-0.066582, 10.313389, 16.720446], [-1.30152, 6.222235, 16.552251], [4.879656, 4.549923, 17.858963], [4.877183, 8.039327, 17.66822], [-0.085845, 2.961052, 0.660371], [-0.08899, 6.450884, 0.471193], [6.093496, 4.775294, 1.777989], [4.856456, 0.686419, 1.599848], [-0.092811, 6.591138, 2.90893], [6.099003, 2.501384, 2.717666], [4.895168, 0.830413, 3.991615], [-0.089015, 4.340578, 3.864659], [1.173993, 8.360092, 13.234921], [6.109334, 4.83259, 13.309904], [4.870387, 2.969599, 12.086788], [4.871363, 6.550437, 12.075085], [6.102718, 4.808812, 10.86751], [-1.316273, 8.330601, 10.889583], [-0.086141, 6.611118, 9.669896], [6.106367, 2.590572, 9.922716], [-1.312264, 8.394698, 8.466887], [4.878881, 4.39086, 8.743332], [6.109549, 2.666565, 7.489496], [6.09822, 6.166431, 7.528217], [-0.089724, 4.434665, 6.298512], [-0.1701, 8.008819, 6.286143], [6.093097, 6.147419, 5.044314], [6.101154, 2.63446, 5.132622]]}, "relaxed_by_dft_angstrom": {"symbols": ["Co", "Co", "Co", "Co", "Co", "Co", "Co", "Co", "Co", "Co", "Co", "Co", "Co", "Co", "Co", "Co", "Co", "Co", "Co", "Co", "Co", "Co", "Co", "Co", "Co", "Co", "Co", "Co", "Co", "I", "Co", "Co", "Co", "Co", "Co", "Co", "Co", "Co", "Co", "Co", "Co", "Co", "Co", "Co", "Co", "Co", "Co", "Co", "Co", "Co", "Co", "Co", "Co", "Co", "Co", "Co", "Co", "Co", "Co", "Co", "Co", "Co", "Co", "Co", "Co", "Co", "Co", "Co", "Co", "Co", "Co", "Co", "Co", "Co", "Co", "Co", "Co", "Co", "Co", "Co", "Co", "Co", "Co", "Co", "Co", "Co", "Co", "Co", "Co", "Co", "Co", "Co", "Co", "Co", "Co", "Co"], "cell": [[7.4136, 0.0, 0.0], [-1.2356, 7.573413, 0.0], [-1.215007, 3.408036, 18.323157]], "positions": [[-0.065493, 6.65154, 14.482556], [2.405096, 10.188985, 14.26289], [1.16977, 8.502044, 15.614716], [-0.067243, 4.399698, 15.422795], [2.405613, 10.313937, 16.719254], [1.168439, 6.214126, 16.557905], [-0.067152, 4.550637, 17.850403], [-0.067904, 8.037142, 17.67242], [2.380579, 2.968578, 0.650306], [2.38309, 6.442505, 0.476791], [1.147786, 4.785997, 1.770717], [-0.08586, 0.687493, 1.621067], [2.388038, 6.605267, 2.91112], [1.141152, 2.501516, 2.721738], [-0.083272, 0.808398, 4.097724], [2.376859, 4.333395, 3.84728], [3.644613, 8.345591, 13.250054], [1.165518, 4.820376, 13.30044], [-0.072431, 2.951907, 12.09005], [-0.076478, 6.537796, 12.078557], [1.156177, 4.802728, 10.873327], [1.147931, 8.322062, 10.92855], [2.392249, 6.627441, 9.664905], [1.147578, 2.58814, 9.916552], [1.117177, 8.484102, 8.600546], [-0.082555, 4.378919, 8.736149], [1.143424, 2.691563, 7.486085], [1.111635, 6.131624, 7.566152], [2.378133, 4.460387, 6.298998], [2.388827, 8.04265, 6.297085], [1.112068, 6.106291, 5.001688], [1.136784, 2.658794, 5.135218], [2.406296, 6.646644, 14.486167], [4.878309, 10.188235, 14.256469], [3.639094, 8.502517, 15.615896], [2.403913, 4.395928, 15.422839], [4.877254, 10.313472, 16.709667], [3.641452, 6.213456, 16.558955], [2.405477, 4.559551, 17.841767], [2.404916, 8.030341, 17.677978], [4.860468, 2.967184, 0.649913], [4.86145, 6.443795, 0.473464], [3.622612, 4.794317, 1.769211], [2.384325, 0.677225, 1.603912], [4.863773, 6.601048, 2.905494], [3.621924, 2.50052, 2.702139], [2.350535, 0.864033, 3.985793], [4.872547, 4.343287, 3.85446], [-1.296327, 8.352789, 13.217381], [3.639316, 4.820517, 13.300717], [2.396331, 2.96096, 12.093702], [2.395415, 6.532083, 12.078861], [3.630438, 4.816052, 10.877022], [3.623288, 8.323158, 10.933392], [4.861507, 6.617418, 9.667836], [3.625557, 2.595181, 9.945576], [3.663139, 8.482506, 8.601404], [2.381812, 4.380151, 8.749986], [3.624934, 2.780939, 7.558214], [3.668215, 6.126125, 7.567047], [4.877196, 4.449186, 6.297989], [4.956573, 7.991434, 6.28958], [3.66276, 6.100091, 5.002344], [3.621091, 2.759386, 5.068146], [4.878538, 6.649827, 14.482864], [-0.068391, 10.18777, 14.259736], [-1.301781, 8.498474, 15.606188], [4.874944, 4.398358, 15.425109], [-0.066566, 10.313793, 16.714423], [-1.301517, 6.214452, 16.558751], [4.879851, 4.550731, 17.851337], [4.878766, 8.035187, 17.670496], [-0.084552, 2.964401, 0.646345], [-0.089973, 6.447987, 0.47005], [6.094452, 4.78226, 1.768534], [4.856832, 0.676674, 1.603308], [-0.092798, 6.596599, 2.904797], [6.101059, 2.497126, 2.720902], [4.892472, 0.861278, 3.986761], [-0.08878, 4.339396, 3.860291], [1.176026, 8.349265, 13.246332], [6.111153, 4.819302, 13.301467], [4.870102, 2.958839, 12.095282], [4.874849, 6.535594, 12.079982], [6.100037, 4.800965, 10.874752], [-1.320984, 8.316921, 10.886762], [-0.08523, 6.612772, 9.666771], [6.103328, 2.58382, 9.917528], [-1.314504, 8.410096, 8.46052], [4.876885, 4.384938, 8.742218], [6.113084, 2.681763, 7.484164], [6.098355, 6.166029, 7.52343], [-0.08649, 4.455827, 6.296676], [-0.184947, 8.004965, 6.28993], [6.095742, 6.153903, 5.052354], [6.109039, 2.650514, 5.13486]]}}, {"cell": "(10-13) twin boundary with one I", "site": "in place of one Co, 0.1 Å from site 1, with like sites only 2.33 Å apart, 11 neighbours at 2.46–2.62 Å and the next at 3.39", "energy_from_the_grain_eV": -0.278, "dft_version": "0.2.0", "k_mesh": [5, 4, 2], "energy_eV": -495017.1006916771, "stress_GPa": [[-1.2554, -0.0158, 0.0366], [-0.0158, -2.6509, 0.4439], [0.0366, 0.4439, -3.3056]], "total_site_moment_bohr_magnetons": 179.41, "start_made_by": "relaxation in the learned potential PET-OMat", "start_angstrom": {"symbols": ["Co", "Co", "Co", "Co", "Co", "Co", "Co", "Co", "Co", "Co", "Co", "Co", "Co", "Co", "Co", "Co", "Co", "Co", "Co", "Co", "Co", "Co", "Co", "Co", "Co", "Co", "Co", "Co", "Co", "Co", "Co", "Co", "Co", "Co", "Co", "Co", "Co", "Co", "Co", "Co", "Co", "Co", "Co", "Co", "Co", "Co", "Co", "Co", "Co", "Co", "Co", "Co", "Co", "Co", "Co", "Co", "Co", "Co", "Co", "Co", "Co", "Co", "Co", "I", "Co", "Co", "Co", "Co", "Co", "Co", "Co", "Co", "Co", "Co", "Co", "Co", "Co", "Co", "Co", "Co", "Co", "Co", "Co", "Co", "Co", "Co", "Co", "Co", "Co", "Co", "Co", "Co", "Co", "Co", "Co", "Co"], "cell": [[7.4136, 0.0, 0.0], [-1.2356, 7.573413, 0.0], [-1.215007, 3.408036, 18.323157]], "positions": [[-0.06555, 6.658665, 14.479493], [2.404253, 10.197159, 14.246452], [1.169262, 8.501545, 15.611423], [-0.067428, 4.403187, 15.416394], [2.405042, 10.311684, 16.718387], [1.169396, 6.219084, 16.547164], [-0.066894, 4.546858, 17.857359], [-0.067497, 8.038851, 17.663399], [2.377752, 2.959501, 0.653286], [2.384699, 6.447178, 0.47185], [1.145848, 4.776564, 1.7734], [-0.08576, 0.68784, 1.618478], [2.384923, 6.595197, 2.921117], [1.143965, 2.500168, 2.723907], [-0.083789, 0.789468, 4.096048], [2.346496, 4.398944, 3.826223], [3.643655, 8.362691, 13.216041], [1.166021, 4.835958, 13.304141], [-0.073138, 2.969277, 12.074369], [-0.073726, 6.555423, 12.067467], [1.155051, 4.815782, 10.861689], [1.148224, 8.333852, 10.892624], [2.390683, 6.630051, 9.659669], [1.158188, 2.59663, 9.908206], [1.151788, 8.409057, 8.472542], [-0.081015, 4.384348, 8.729334], [1.149878, 2.676841, 7.495439], [1.13648, 6.185632, 7.539938], [2.334439, 4.515336, 6.373279], [2.391221, 7.897622, 6.358562], [1.14294, 6.153176, 5.058692], [1.046438, 2.644363, 5.137208], [2.405753, 6.658347, 14.479136], [4.875939, 10.196923, 14.245069], [3.639708, 8.501104, 15.611157], [2.403583, 4.402568, 15.41717], [4.876127, 10.310391, 16.715458], [3.640854, 6.21836, 16.547207], [2.405543, 4.548562, 17.859267], [2.405003, 8.037967, 17.66536], [4.863733, 2.959014, 0.652968], [4.857509, 6.44601, 0.471196], [3.621492, 4.773155, 1.78349], [2.381259, 0.680189, 1.608049], [4.859563, 6.588979, 2.917546], [3.621174, 2.494512, 2.633256], [2.325313, 0.728171, 4.058568], [4.897754, 4.398535, 3.825913], [-1.298624, 8.363602, 13.212911], [3.637804, 4.835925, 13.306193], [2.395065, 2.973026, 12.081739], [2.397035, 6.554605, 12.066967], [3.630978, 4.821067, 10.869526], [3.62727, 8.334791, 10.894734], [4.864388, 6.627017, 9.660105], [3.628814, 2.593679, 9.941011], [3.632752, 8.407561, 8.470284], [2.386471, 4.40082, 8.75937], [3.629524, 2.706131, 7.627736], [3.636438, 6.180426, 7.546197], [4.919214, 4.514436, 6.369892], [4.865405, 8.019094, 6.294166], [3.625722, 6.137151, 5.06306], [3.6178, 2.58322, 5.186482], [4.877776, 6.658559, 14.480014], [-0.067682, 10.197295, 14.245567], [-1.30168, 8.501599, 15.609095], [4.875691, 4.403006, 15.41683], [-0.066163, 10.311816, 16.717666], [-1.301528, 6.220157, 16.550256], [4.878867, 4.54565, 17.858436], [4.877249, 8.038094, 17.661858], [-0.085902, 2.957197, 0.665716], [-0.089146, 6.448453, 0.469979], [6.095785, 4.769958, 1.769762], [4.859217, 0.678914, 1.608037], [-0.086893, 6.585631, 2.91509], [6.096156, 2.497085, 2.724881], [4.917211, 0.71969, 4.063395], [-0.088756, 4.366153, 3.853489], [1.172714, 8.363442, 13.215578], [6.109661, 4.835478, 13.304432], [4.871897, 2.972737, 12.082114], [4.871573, 6.554773, 12.067817], [6.105025, 4.814713, 10.862665], [-1.316564, 8.337292, 10.887508], [-0.082288, 6.618329, 9.65812], [6.098634, 2.594828, 9.908083], [-1.31461, 8.414678, 8.471419], [4.874405, 4.398427, 8.757777], [6.107481, 2.67165, 7.492486], [6.105436, 6.202702, 7.52628], [-0.085418, 4.453053, 6.300631], [-0.090174, 8.032445, 6.296481], [6.098719, 6.174901, 5.057345], [6.189843, 2.639006, 5.136715]]}, "relaxed_by_dft_angstrom": {"symbols": ["Co", "Co", "Co", "Co", "Co", "Co", "Co", "Co", "Co", "Co", "Co", "Co", "Co", "Co", "Co", "Co", "Co", "Co", "Co", "Co", "Co", "Co", "Co", "Co", "Co", "Co", "Co", "Co", "Co", "Co", "Co", "Co", "Co", "Co", "Co", "Co", "Co", "Co", "Co", "Co", "Co", "Co", "Co", "Co", "Co", "Co", "Co", "Co", "Co", "Co", "Co", "Co", "Co", "Co", "Co", "Co", "Co", "Co", "Co", "Co", "Co", "Co", "Co", "I", "Co", "Co", "Co", "Co", "Co", "Co", "Co", "Co", "Co", "Co", "Co", "Co", "Co", "Co", "Co", "Co", "Co", "Co", "Co", "Co", "Co", "Co", "Co", "Co", "Co", "Co", "Co", "Co", "Co", "Co", "Co", "Co"], "cell": [[7.4136, 0.0, 0.0], [-1.2356, 7.573413, 0.0], [-1.215007, 3.408036, 18.323157]], "positions": [[-0.067091, 6.651873, 14.480832], [2.404469, 10.190653, 14.245225], [1.168054, 8.492806, 15.609396], [-0.068039, 4.398953, 15.414179], [2.405567, 10.303965, 16.717554], [1.169718, 6.214854, 16.54076], [-0.067381, 4.541273, 17.855327], [-0.068187, 8.041722, 17.654004], [2.375765, 2.952052, 0.649772], [2.383018, 6.448529, 0.458788], [1.145793, 4.774055, 1.774753], [-0.08516, 0.687123, 1.616376], [2.38253, 6.582451, 2.921478], [1.146434, 2.509917, 2.717998], [-0.082501, 0.796698, 4.10055], [2.355113, 4.403751, 3.815903], [3.643811, 8.353655, 13.217817], [1.166697, 4.828998, 13.30413], [-0.073365, 2.961397, 12.078513], [-0.074157, 6.551774, 12.070023], [1.152366, 4.810498, 10.871161], [1.14686, 8.329063, 10.892582], [2.391236, 6.628083, 9.652404], [1.157051, 2.60069, 9.921954], [1.14756, 8.420086, 8.468243], [-0.083228, 4.383255, 8.734724], [1.136447, 2.680073, 7.490747], [1.134305, 6.196989, 7.54133], [2.327866, 4.523231, 6.37582], [2.391099, 7.876705, 6.368369], [1.143155, 6.176799, 5.056927], [1.042979, 2.66051, 5.141032], [2.405776, 6.650289, 14.477534], [4.875054, 10.191818, 14.244584], [3.6406, 8.492757, 15.610243], [2.404, 4.396422, 15.414614], [4.876477, 10.305159, 16.713735], [3.639159, 6.21385, 16.539973], [2.404911, 4.541838, 17.856804], [2.405066, 8.035207, 17.655925], [4.865871, 2.951008, 0.64817], [4.860237, 6.448594, 0.463171], [3.620947, 4.772398, 1.780419], [2.381088, 0.672627, 1.60819], [4.865205, 6.584979, 2.927665], [3.621886, 2.511318, 2.611643], [2.324199, 0.744338, 4.065869], [4.890712, 4.406167, 3.812788], [-1.299011, 8.357397, 13.212063], [3.63795, 4.825726, 13.305616], [2.394848, 2.969283, 12.089065], [2.395889, 6.549225, 12.062453], [3.628858, 4.816519, 10.870315], [3.625826, 8.327871, 10.894629], [4.861929, 6.622502, 9.65702], [3.626992, 2.589841, 9.958429], [3.636067, 8.422588, 8.467768], [2.382587, 4.403159, 8.766764], [3.628338, 2.728946, 7.653143], [3.637813, 6.191932, 7.54673], [4.923566, 4.524186, 6.371358], [4.87527, 8.01477, 6.295667], [3.624792, 6.158728, 5.058072], [3.625467, 2.584423, 5.198574], [4.877657, 6.651309, 14.479518], [-0.067608, 10.191497, 14.244669], [-1.302798, 8.49609, 15.603567], [4.874182, 4.398694, 15.413543], [-0.066994, 10.306899, 16.714128], [-1.302315, 6.215591, 16.547914], [4.879814, 4.54065, 17.857054], [4.877523, 8.039272, 17.652852], [-0.085197, 2.953608, 0.660821], [-0.08969, 6.44733, 0.467663], [6.097666, 4.765733, 1.77153], [4.860491, 0.671094, 1.603949], [-0.086939, 6.590731, 2.915015], [6.09446, 2.502442, 2.717887], [4.919301, 0.734507, 4.067427], [-0.088365, 4.379118, 3.855129], [1.173665, 8.355699, 13.216901], [6.109897, 4.82861, 13.302832], [4.871637, 2.966895, 12.089405], [4.871821, 6.548193, 12.066712], [6.105638, 4.808263, 10.874416], [-1.317791, 8.333977, 10.886434], [-0.082171, 6.615035, 9.66197], [6.096491, 2.597597, 9.920354], [-1.315175, 8.419447, 8.472705], [4.876577, 4.398889, 8.766741], [6.122375, 2.67239, 7.482518], [6.105138, 6.207846, 7.532902], [-0.084776, 4.479071, 6.311912], [-0.099453, 8.02991, 6.297669], [6.099536, 6.195031, 5.059286], [6.202991, 2.651215, 5.137197]]}}, {"cell": "(10-13) twin boundary with one I", "site": "in place of one Co, 0.0 Å from site 2, with like sites only 2.47 Å apart, 12 neighbours at 2.51–2.74 Å and the next at 3.45", "energy_from_the_grain_eV": -0.014, "dft_version": "0.2.0", "k_mesh": [5, 4, 2], "energy_eV": -495016.82268029405, "stress_GPa": [[-1.3234, -0.0028, 0.0303], [-0.0028, -2.5389, 0.5378], [0.0303, 0.5378, -3.6313]], "total_site_moment_bohr_magnetons": 179.47, "start_made_by": "relaxation in the learned potential PET-OMat", "start_angstrom": {"symbols": ["Co", "Co", "Co", "Co", "Co", "Co", "Co", "Co", "Co", "Co", "Co", "Co", "Co", "Co", "Co", "Co", "Co", "Co", "Co", "Co", "Co", "Co", "Co", "Co", "Co", "Co", "Co", "Co", "Co", "Co", "Co", "Co", "Co", "Co", "Co", "Co", "Co", "Co", "Co", "Co", "Co", "Co", "Co", "Co", "Co", "Co", "Co", "Co", "Co", "Co", "Co", "Co", "Co", "Co", "Co", "Co", "I", "Co", "Co", "Co", "Co", "Co", "Co", "Co", "Co", "Co", "Co", "Co", "Co", "Co", "Co", "Co", "Co", "Co", "Co", "Co", "Co", "Co", "Co", "Co", "Co", "Co", "Co", "Co", "Co", "Co", "Co", "Co", "Co", "Co", "Co", "Co", "Co", "Co", "Co", "Co"], "cell": [[7.4136, 0.0, 0.0], [-1.2356, 7.573413, 0.0], [-1.215007, 3.408036, 18.323157]], "positions": [[-0.065215, 6.666401, 14.488527], [2.402415, 10.20125, 14.267888], [1.169395, 8.503872, 15.623754], [-0.066599, 4.408647, 15.429669], [2.404041, 10.314502, 16.732507], [1.167883, 6.222465, 16.562856], [-0.065115, 4.548424, 17.869349], [-0.066431, 8.038431, 17.677946], [2.383888, 2.957145, 0.673961], [2.383194, 6.446337, 0.48228], [1.149144, 4.772881, 1.790011], [-0.0859, 0.681892, 1.617958], [2.385466, 6.58711, 2.922569], [1.149825, 2.495628, 2.730489], [-0.077558, 0.793506, 4.077588], [2.381537, 4.32942, 3.861972], [3.642693, 8.367273, 13.256048], [1.16446, 4.840326, 13.317513], [-0.069901, 2.973679, 12.102784], [-0.069864, 6.563365, 12.07223], [1.161178, 4.816828, 10.86791], [1.145425, 8.338771, 10.890901], [2.344535, 6.558969, 9.700949], [1.155622, 2.606433, 9.916332], [1.069106, 8.412019, 8.451719], [-0.068912, 4.404519, 8.731404], [1.156348, 2.687125, 7.477721], [1.147496, 6.180029, 7.502579], [2.378588, 4.43876, 6.273005], [2.331401, 7.996834, 6.146159], [1.144983, 6.150915, 5.0265], [1.14485, 2.619439, 5.143943], [2.403401, 6.662115, 14.499903], [4.876601, 10.202268, 14.266464], [3.640085, 8.503787, 15.640688], [2.402562, 4.406544, 15.431228], [4.877005, 10.314328, 16.731245], [3.640251, 6.221048, 16.565364], [2.404844, 4.549374, 17.869861], [2.4025, 8.036894, 17.681706], [4.856248, 2.958217, 0.674319], [4.855877, 6.445187, 0.482016], [3.619686, 4.77478, 1.791444], [2.384499, 0.681807, 1.618505], [4.857241, 6.58802, 2.92215], [3.619917, 2.493908, 2.723876], [2.377637, 0.797035, 4.077157], [4.856704, 4.332676, 3.856118], [-1.299625, 8.369212, 13.21959], [3.636516, 4.841441, 13.323158], [2.395131, 2.979774, 12.100485], [2.395806, 6.557779, 12.091471], [3.630253, 4.837153, 10.8756], [3.626256, 8.360799, 11.00073], [4.908112, 6.551179, 9.69795], [3.591643, 2.666757, 9.989137], [3.626635, 8.396961, 8.409929], [2.382232, 4.386985, 8.729774], [3.562752, 2.751113, 7.449427], [3.628492, 6.072573, 7.473376], [4.868986, 4.429428, 6.271153], [4.916075, 7.994323, 6.147095], [3.622314, 6.152773, 5.036986], [3.622555, 2.628621, 5.122727], [4.878754, 6.66235, 14.50129], [-0.067063, 10.198558, 14.263853], [-1.302682, 8.504038, 15.623376], [4.87549, 4.406766, 15.431487], [-0.066604, 10.313248, 16.729967], [-1.30004, 6.222127, 16.563241], [4.877394, 4.549095, 17.869878], [4.878126, 8.036642, 17.681395], [-0.084979, 2.956837, 0.67419], [-0.086771, 6.446344, 0.481238], [6.092792, 4.772788, 1.790894], [4.856206, 0.68054, 1.617221], [-0.085884, 6.583371, 2.918488], [6.092964, 2.49344, 2.725846], [4.856958, 0.799365, 4.071061], [-0.084334, 4.324546, 3.863007], [1.172971, 8.37089, 13.219697], [6.112481, 4.842883, 13.319559], [4.86992, 2.989228, 12.107053], [4.869158, 6.560699, 12.095217], [6.099603, 4.839075, 10.871399], [-1.31074, 8.334466, 10.889273], [-0.077339, 6.616838, 9.649821], [6.140718, 2.666743, 9.991485], [-1.228483, 8.406452, 8.45119], [4.867695, 4.368212, 8.720556], [6.172924, 2.749854, 7.455052], [6.105529, 6.169708, 7.507217], [-0.080777, 4.449099, 6.284729], [-0.083535, 8.01966, 6.264395], [6.099003, 6.1436, 5.033043], [6.088127, 2.625459, 5.126506]]}, "relaxed_by_dft_angstrom": {"symbols": ["Co", "Co", "Co", "Co", "Co", "Co", "Co", "Co", "Co", "Co", "Co", "Co", "Co", "Co", "Co", "Co", "Co", "Co", "Co", "Co", "Co", "Co", "Co", "Co", "Co", "Co", "Co", "Co", "Co", "Co", "Co", "Co", "Co", "Co", "Co", "Co", "Co", "Co", "Co", "Co", "Co", "Co", "Co", "Co", "Co", "Co", "Co", "Co", "Co", "Co", "Co", "Co", "Co", "Co", "Co", "Co", "I", "Co", "Co", "Co", "Co", "Co", "Co", "Co", "Co", "Co", "Co", "Co", "Co", "Co", "Co", "Co", "Co", "Co", "Co", "Co", "Co", "Co", "Co", "Co", "Co", "Co", "Co", "Co", "Co", "Co", "Co", "Co", "Co", "Co", "Co", "Co", "Co", "Co", "Co", "Co"], "cell": [[7.4136, 0.0, 0.0], [-1.2356, 7.573413, 0.0], [-1.215007, 3.408036, 18.323157]], "positions": [[-0.064869, 6.660092, 14.490417], [2.402859, 10.191891, 14.268648], [1.170029, 8.49635, 15.623569], [-0.065827, 4.403727, 15.426813], [2.403854, 10.312457, 16.732922], [1.166827, 6.220029, 16.561317], [-0.064864, 4.54753, 17.865894], [-0.066202, 8.039161, 17.6759], [2.384474, 2.957858, 0.671868], [2.383234, 6.448283, 0.481219], [1.149311, 4.778205, 1.789487], [-0.084481, 0.688768, 1.615767], [2.384936, 6.597844, 2.922293], [1.150957, 2.510259, 2.721729], [-0.077582, 0.806725, 4.078448], [2.381273, 4.338975, 3.854656], [3.643756, 8.351046, 13.275771], [1.165651, 4.828203, 13.317828], [-0.067244, 2.960738, 12.102745], [-0.0684, 6.550382, 12.070233], [1.156994, 4.801452, 10.876098], [1.142703, 8.326187, 10.890199], [2.33969, 6.562727, 9.701479], [1.153752, 2.592237, 9.911324], [1.065295, 8.422065, 8.445902], [-0.071835, 4.404055, 8.732398], [1.15234, 2.70401, 7.463945], [1.149761, 6.183293, 7.502937], [2.377953, 4.450749, 6.271182], [2.322123, 8.001435, 6.145767], [1.146305, 6.164226, 5.019548], [1.144153, 2.63283, 5.134731], [2.400958, 6.650835, 14.503442], [4.876078, 10.194692, 14.266932], [3.639697, 8.492022, 15.651396], [2.401296, 4.398782, 15.431185], [4.877972, 10.311536, 16.731343], [3.63968, 6.216463, 16.565893], [2.403852, 4.548635, 17.867822], [2.401742, 8.037487, 17.681691], [4.856629, 2.959134, 0.674869], [4.856645, 6.446158, 0.481733], [3.620573, 4.78082, 1.791443], [2.38394, 0.68844, 1.616072], [4.859732, 6.599284, 2.91919], [3.621484, 2.501939, 2.719793], [2.379451, 0.81015, 4.076198], [4.858817, 4.347669, 3.849889], [-1.302845, 8.357122, 13.21923], [3.636037, 4.82506, 13.331194], [2.392205, 2.965826, 12.1005], [2.399195, 6.54113, 12.092332], [3.627528, 4.807562, 10.891076], [3.625704, 8.357837, 11.028598], [4.909258, 6.554831, 9.699425], [3.599769, 2.654647, 9.99976], [3.62752, 8.397571, 8.417071], [2.385132, 4.389722, 8.736205], [3.553268, 2.752669, 7.445567], [3.628532, 6.080167, 7.444097], [4.868012, 4.438146, 6.27278], [4.925744, 7.996025, 6.14856], [3.623249, 6.167323, 5.028007], [3.624054, 2.647493, 5.108752], [4.881366, 6.651706, 14.506927], [-0.066891, 10.185467, 14.261922], [-1.30394, 8.495126, 15.624315], [4.875346, 4.399603, 15.433237], [-0.066618, 10.308978, 16.729681], [-1.299289, 6.219642, 16.563451], [4.878484, 4.549247, 17.868021], [4.878808, 8.038065, 17.681867], [-0.085218, 2.958019, 0.673311], [-0.086469, 6.449483, 0.478418], [6.094121, 4.777468, 1.791905], [4.855973, 0.68836, 1.606697], [-0.085045, 6.592604, 2.916508], [6.0925, 2.499916, 2.72341], [4.857994, 0.811192, 4.07186], [-0.082124, 4.334658, 3.858473], [1.177898, 8.358271, 13.218202], [6.11488, 4.834197, 13.32214], [4.871664, 2.986086, 12.130709], [4.865625, 6.545483, 12.098887], [6.103712, 4.826118, 10.873662], [-1.309361, 8.317603, 10.888165], [-0.079448, 6.610627, 9.645287], [6.132263, 2.661186, 10.007648], [-1.227383, 8.415325, 8.444702], [4.86553, 4.368053, 8.729352], [6.174661, 2.7572, 7.455831], [6.102949, 6.175943, 7.507428], [-0.081646, 4.464488, 6.282228], [-0.082687, 8.039003, 6.27369], [6.096927, 6.158285, 5.029604], [6.092341, 2.642604, 5.117656]]}}, {"cell": "clean Σ7(0001) twist boundary", "dft_version": "0.2.0", "k_mesh": [5, 5, 2], "energy_eV": -431046.17620130535, "stress_GPa": [[-1.3442, -0.006, 0.0108], [-0.006, -1.329, -0.0313], [0.0108, -0.0313, -3.2466]], "total_site_moment_bohr_magnetons": 160.09, "start_made_by": "relaxation in the learned potential PET-OMat", "start_angstrom": {"symbols": ["Co", "Co", "Co", "Co", "Co", "Co", "Co", "Co", "Co", "Co", "Co", "Co", "Co", "Co", "Co", "Co", "Co", "Co", "Co", "Co", "Co", "Co", "Co", "Co", "Co", "Co", "Co", "Co", "Co", "Co", "Co", "Co", "Co", "Co", "Co", "Co", "Co", "Co", "Co", "Co", "Co", "Co", "Co", "Co", "Co", "Co", "Co", "Co", "Co", "Co", "Co", "Co", "Co", "Co", "Co", "Co", "Co", "Co", "Co", "Co", "Co", "Co", "Co", "Co", "Co", "Co", "Co", "Co", "Co", "Co", "Co", "Co", "Co", "Co", "Co", "Co", "Co", "Co", "Co", "Co", "Co", "Co", "Co", "Co"], "cell": [[6.178, 2.140122, 0.0], [1.2356, 6.420366, 0.0], [1.2356, -3.56687, 24.167073]], "positions": [[3.109958, 3.232717, 21.205928], [8.099019, 4.728176, 19.216501], [3.102737, -1.06841, 21.168282], [1.842533, -1.735277, 19.167559], [4.30839, 1.082923, 21.205928], [3.066512, 0.329176, 19.167559], [5.570951, 3.195693, 21.205928], [4.329766, 2.503778, 19.193029], [5.565366, -1.063092, 21.180393], [5.607125, 4.547676, 19.216501], [6.792076, 1.072266, 21.168282], [5.461155, 0.375604, 19.216501], [8.036886, 3.227232, 21.168282], [6.844653, 2.497068, 19.167559], [0.62075, 0.366037, 1.018913], [8.038783, 4.641519, 23.182431], [1.853599, 2.504658, 1.017459], [1.856845, -1.771724, 23.183884], [3.093213, 4.64079, 1.018913], [3.09092, 0.359794, 23.183884], [4.332936, 6.784751, 1.018913], [4.329766, 2.503778, 23.198662], [4.329766, 2.503778, 1.002681], [4.326596, -1.777195, 23.182431], [5.568612, 4.647761, 1.017459], [5.56632, 0.366766, 23.182431], [6.802687, 6.77928, 1.017459], [6.805933, 2.502897, 23.183884], [0.560513, 0.27938, 4.984842], [5.549575, 1.774838, 2.995415], [1.814879, 2.510487, 5.033784], [0.622646, 1.780323, 3.033061], [3.198378, 4.631952, 4.984842], [1.867456, 3.935289, 3.033061], [3.052408, 0.459879, 4.984842], [3.094166, 6.070648, 3.02095], [4.329766, 2.503778, 5.008314], [3.088582, 1.811862, 2.995415], [5.593021, 4.678379, 5.033784], [4.351142, 3.924633, 2.995415], [6.816999, 6.742833, 5.033784], [5.556796, 6.075965, 3.033061], [1.35106, -1.677017, 15.078952], [6.196111, 0.234161, 17.068379], [4.862754, 3.838095, 15.116598], [3.460077, 3.582513, 17.117321], [7.140845, 2.893567, 15.078952], [5.698824, 2.717583, 17.117321], [3.261794, -0.125582, 15.078952], [1.858566, -0.349718, 17.091851], [6.800966, 5.357274, 15.104486], [4.126539, -1.165478, 17.068379], [2.90772, 2.2982, 15.116598], [7.609048, 4.162406, 17.068379], [5.218825, 1.375039, 15.116598], [3.830398, 1.211237, 17.117321], [2.564355, 4.742569, 11.098894], [6.095178, 0.264987, 13.102449], [4.855951, 3.824851, 11.100347], [3.448776, 3.620003, 13.100996], [7.151322, 2.913273, 11.098894], [5.736941, 2.708625, 13.100996], [3.273622, -0.144509, 11.098894], [1.858566, -0.349718, 13.086218], [6.800966, 5.357274, 11.115126], [5.38591, 5.152064, 13.102449], [2.922591, 2.298931, 11.100347], [1.508211, 2.094282, 13.102449], [5.210756, 1.387552, 11.100347], [3.803581, 1.182705, 13.100996], [2.463421, 4.773394, 7.132964], [7.308473, 6.684573, 9.122391], [4.829134, 3.796319, 7.084023], [3.440708, 3.632517, 9.084745], [1.050484, 0.84515, 7.132964], [5.751812, 2.709356, 9.084745], [4.532993, 6.173033, 7.132964], [1.858566, -0.349718, 9.096857], [6.800966, 5.357274, 7.109492], [5.397738, 5.133138, 9.122391], [2.960709, 2.289972, 7.084023], [1.518688, 2.113989, 9.122391], [5.199456, 1.425042, 7.084023], [3.796779, 1.169461, 9.084745]]}, "relaxed_by_dft_angstrom": {"symbols": ["Co", "Co", "Co", "Co", "Co", "Co", "Co", "Co", "Co", "Co", "Co", "Co", "Co", "Co", "Co", "Co", "Co", "Co", "Co", "Co", "Co", "Co", "Co", "Co", "Co", "Co", "Co", "Co", "Co", "Co", "Co", "Co", "Co", "Co", "Co", "Co", "Co", "Co", "Co", "Co", "Co", "Co", "Co", "Co", "Co", "Co", "Co", "Co", "Co", "Co", "Co", "Co", "Co", "Co", "Co", "Co", "Co", "Co", "Co", "Co", "Co", "Co", "Co", "Co", "Co", "Co", "Co", "Co", "Co", "Co", "Co", "Co", "Co", "Co", "Co", "Co", "Co", "Co", "Co", "Co", "Co", "Co", "Co", "Co"], "cell": [[6.178, 2.140122, 0.0], [1.2356, 6.420366, 0.0], [1.2356, -3.56687, 24.167073]], "positions": [[3.113488, 3.237392, 21.178122], [8.104955, 4.732617, 19.207993], [3.109112, -1.064983, 21.14821], [1.845696, -1.74068, 19.164713], [4.302576, 1.083643, 21.178122], [3.06961, 0.334617, 19.164713], [5.573234, 3.190298, 21.178122], [4.329766, 2.503778, 19.206269], [5.565366, -1.063092, 21.175832], [5.608003, 4.540315, 19.207993], [6.791856, 1.065032, 21.14821], [5.454341, 0.378523, 19.207993], [8.030731, 3.231041, 21.14821], [6.838393, 2.497031, 19.164713], [0.619379, 0.366729, 1.002921], [8.040153, 4.640826, 23.198422], [1.853692, 2.502887, 0.995248], [1.855358, -1.77269, 23.206095], [3.093298, 4.639257, 1.002921], [3.0925, 0.358989, 23.206095], [4.334221, 6.785591, 1.002921], [4.329766, 2.503778, 23.218346], [4.329766, 2.503778, 0.982997], [4.325311, -1.778036, 23.198422], [5.567032, 4.648567, 0.995248], [5.566234, 0.368299, 23.198422], [6.804175, 6.780246, 0.995248], [6.805841, 2.504668, 23.206095], [0.554578, 0.274939, 4.99335], [5.546044, 1.770163, 3.023222], [1.821139, 2.510525, 5.03663], [0.628802, 1.776515, 3.053133], [3.205192, 4.629032, 4.99335], [1.867677, 3.942524, 3.053133], [3.051529, 0.467241, 4.99335], [3.094166, 6.070648, 3.025511], [4.329766, 2.503778, 4.995074], [3.086298, 1.817257, 3.023222], [5.589923, 4.672939, 5.03663], [4.356956, 3.923913, 3.023222], [6.813837, 6.748235, 5.03663], [5.55042, 6.072539, 3.053133], [1.356725, -1.678507, 15.106758], [6.203522, 0.234343, 17.076887], [4.869883, 3.839346, 15.13667], [3.459219, 3.588715, 17.120167], [7.136722, 2.889405, 15.106758], [5.704623, 2.715225, 17.120167], [3.260251, -0.119931, 15.106758], [1.858566, -0.349718, 17.078611], [6.800966, 5.357274, 15.109048], [4.122676, -1.15915, 17.076887], [2.903072, 2.303748, 15.13667], [7.6055, 4.155896, 17.076887], [5.216344, 1.368239, 15.13667], [3.825457, 1.207394, 17.120167], [2.563706, 4.741177, 11.114885], [6.095826, 0.266379, 13.086458], [4.854928, 3.8263, 11.122559], [3.44701, 3.619842, 13.078785], [7.15044, 2.914531, 11.114885], [5.737685, 2.710235, 13.078785], [3.275152, -0.144374, 11.114885], [1.858566, -0.349718, 13.066533], [6.800966, 5.357274, 11.13481], [5.384381, 5.15193, 13.086458], [2.921848, 2.29732, 11.122559], [1.509092, 2.093025, 13.086458], [5.212523, 1.387713, 11.122559], [3.804604, 1.181256, 13.078785], [2.45601, 4.773212, 7.124457], [7.302807, 6.686062, 9.094585], [4.834076, 3.800162, 7.081176], [3.443188, 3.639317, 9.064674], [1.054032, 0.851659, 7.124457], [5.756461, 2.703808, 9.064674], [4.536856, 6.166706, 7.124457], [1.858566, -0.349718, 9.092295], [6.800966, 5.357274, 7.122733], [5.399281, 5.127486, 9.094585], [2.95491, 2.292331, 7.081176], [1.52281, 2.118151, 9.094585], [5.200313, 1.418841, 7.081176], [3.78965, 1.168209, 9.064674]]}}, {"cell": "Σ7(0001) twist boundary with one I", "site": "in place of one Co, 0.4 Å from site 1, with like sites only 2.26 Å apart, 10 neighbours at 2.44–2.58 Å and the next at 3.35", "energy_from_the_grain_eV": -0.214, "dft_version": "0.2.0", "k_mesh": [5, 5, 2], "energy_eV": -433439.10124543344, "stress_GPa": [[-3.9304, -0.0016, 0.0239], [-0.0016, -3.9208, 0.0151], [0.0239, 0.0151, -5.6354]], "total_site_moment_bohr_magnetons": 156.62, "start_made_by": "relaxation in the learned potential PET-OMat", "start_angstrom": {"symbols": ["Co", "Co", "Co", "Co", "Co", "Co", "Co", "Co", "Co", "Co", "Co", "Co", "Co", "Co", "Co", "Co", "Co", "Co", "Co", "Co", "Co", "Co", "Co", "Co", "Co", "Co", "Co", "Co", "I", "Co", "Co", "Co", "Co", "Co", "Co", "Co", "Co", "Co", "Co", "Co", "Co", "Co", "Co", "Co", "Co", "Co", "Co", "Co", "Co", "Co", "Co", "Co", "Co", "Co", "Co", "Co", "Co", "Co", "Co", "Co", "Co", "Co", "Co", "Co", "Co", "Co", "Co", "Co", "Co", "Co", "Co", "Co", "Co", "Co", "Co", "Co", "Co", "Co", "Co", "Co", "Co", "Co", "Co", "Co"], "cell": [[6.178, 2.140122, 0.0], [1.2356, 6.420366, 0.0], [1.2356, -3.56687, 24.167073]], "positions": [[3.276506, 3.426429, 21.163848], [8.23841, 4.88854, 19.164774], [3.292281, -0.875507, 21.153613], [2.062819, -1.609872, 19.170438], [4.478592, 1.281379, 21.145879], [3.206055, 0.491161, 19.209262], [5.739961, 3.402363, 21.135975], [4.4692, 2.705391, 19.186523], [5.755416, -0.837071, 21.169127], [5.851545, 4.821776, 19.203598], [6.994925, 1.275768, 21.143709], [5.700885, 0.673084, 19.203598], [8.200346, 3.438189, 21.143709], [6.973512, 2.70834, 19.160353], [0.800404, 0.568951, 0.97394], [8.217115, 4.845648, 23.182383], [2.042686, 2.712532, 0.952773], [2.033832, -1.572069, 23.188602], [3.275579, 4.83949, 0.958992], [3.271071, 0.566318, 23.175505], [4.521649, 6.998462, 0.962247], [4.510262, 2.709782, 23.186075], [4.500838, 2.709939, 0.9553], [4.510015, -1.575154, 23.169286], [5.728908, 4.855018, 0.956028], [5.744848, 0.573376, 23.169286], [6.98316, 6.974882, 0.956028], [6.979682, 2.710151, 23.176487], [0.79584, 0.563817, 4.956728], [5.683566, 1.951864, 2.928572], [2.056006, 2.818372, 5.027472], [0.803157, 2.059862, 2.920838], [3.368827, 4.779897, 5.033137], [2.056511, 4.157298, 2.997775], [3.386006, 0.622419, 5.037094], [3.334827, 6.245053, 2.905324], [4.407171, 2.664117, 5.011388], [3.248302, 2.009316, 3.005509], [5.643596, 4.918309, 5.031429], [4.517864, 4.110561, 3.005509], [6.960182, 6.871977, 5.031429], [5.737798, 6.271824, 3.008048], [1.173202, -1.871067, 15.152376], [5.962748, -0.043955, 17.085067], [4.692797, 3.611793, 15.144643], [3.272121, 3.427959, 17.12758], [6.975653, 2.704219, 15.125607], [5.608817, 2.484851, 17.118165], [3.092728, -0.318765, 15.14262], [1.68169, -0.513465, 17.102081], [6.606605, 5.140079, 15.119373], [3.868782, -1.442208, 17.085067], [2.725474, 2.109484, 15.144643], [7.473069, 4.004762, 17.12383], [5.057967, 1.162556, 15.134887], [3.692798, 1.053485, 17.079402], [2.385446, 4.532483, 11.15639], [5.924359, 0.056811, 13.117546], [4.678518, 3.635203, 11.162611], [3.27121, 3.421594, 13.109604], [6.978893, 2.709638, 11.16034], [5.566496, 2.50812, 13.100928], [3.101659, -0.348862, 11.161708], [1.683611, -0.555387, 13.103455], [6.624965, 5.157441, 11.165401], [5.208746, 4.949306, 13.117546], [2.752547, 2.096024, 11.162611], [1.334844, 1.892517, 13.107148], [5.037996, 1.176737, 11.167929], [3.628362, 0.978713, 13.111326], [2.341962, 4.511334, 7.135064], [7.139807, 6.499138, 9.117309], [4.683482, 3.680578, 7.140728], [3.275456, 3.428556, 9.105478], [0.805324, 0.574768, 7.353406], [5.544599, 2.500264, 9.151939], [4.333265, 6.003077, 7.134904], [1.697117, -0.577383, 9.167452], [6.68179, 5.182945, 7.156653], [5.237672, 4.944839, 9.117309], [2.785216, 2.079375, 7.140728], [1.350381, 1.920631, 9.144205], [4.986586, 1.206832, 7.140568], [3.608192, 0.955993, 9.125043]]}, "relaxed_by_dft_angstrom": {"symbols": ["Co", "Co", "Co", "Co", "Co", "Co", "Co", "Co", "Co", "Co", "Co", "Co", "Co", "Co", "Co", "Co", "Co", "Co", "Co", "Co", "Co", "Co", "Co", "Co", "Co", "Co", "Co", "Co", "I", "Co", "Co", "Co", "Co", "Co", "Co", "Co", "Co", "Co", "Co", "Co", "Co", "Co", "Co", "Co", "Co", "Co", "Co", "Co", "Co", "Co", "Co", "Co", "Co", "Co", "Co", "Co", "Co", "Co", "Co", "Co", "Co", "Co", "Co", "Co", "Co", "Co", "Co", "Co", "Co", "Co", "Co", "Co", "Co", "Co", "Co", "Co", "Co", "Co", "Co", "Co", "Co", "Co", "Co", "Co"], "cell": [[6.178, 2.140122, 0.0], [1.2356, 6.420366, 0.0], [1.2356, -3.56687, 24.167073]], "positions": [[3.270601, 3.419741, 21.168435], [8.242388, 4.884303, 19.159757], [3.286277, -0.878206, 21.165677], [2.053131, -1.617287, 19.156636], [4.484319, 1.273936, 21.167666], [3.202012, 0.475256, 19.201892], [5.729028, 3.400715, 21.153457], [4.45885, 2.710678, 19.161081], [5.748404, -0.840287, 21.165442], [5.854877, 4.828531, 19.201106], [6.999992, 1.277235, 21.151645], [5.697996, 0.67096, 19.203809], [8.204048, 3.439128, 21.152187], [6.9791, 2.705226, 19.180591], [0.799857, 0.56604, 0.9853], [8.212132, 4.839236, 23.173173], [2.042917, 2.714571, 0.966284], [2.030271, -1.570349, 23.173415], [3.274431, 4.835645, 0.965648], [3.268425, 0.565567, 23.145097], [4.522836, 6.998487, 0.967849], [4.512079, 2.707942, 23.173166], [4.495467, 2.708295, 0.965778], [4.50673, -1.576367, 23.144949], [5.723744, 4.853973, 0.967957], [5.743011, 0.566955, 23.144964], [6.979942, 6.966258, 0.968137], [6.97741, 2.705318, 23.15602], [0.802792, 0.570335, 4.912895], [5.680984, 1.955777, 2.874914], [2.053732, 2.825521, 5.055024], [0.798196, 2.067808, 2.875804], [3.365289, 4.77844, 5.054001], [2.060947, 4.156075, 2.99722], [3.380677, 0.603678, 5.043743], [3.336316, 6.239277, 2.876163], [4.401596, 2.665615, 5.052243], [3.240234, 2.004001, 2.997831], [5.662151, 4.92477, 5.042256], [4.514028, 4.102228, 2.997932], [6.95744, 6.881801, 5.038991], [5.742924, 6.274493, 3.002424], [1.173861, -1.859651, 15.142587], [5.954697, -0.044601, 17.083083], [4.691872, 3.606585, 15.144115], [3.275879, 3.423329, 17.108635], [6.981258, 2.711383, 15.130007], [5.612413, 2.496138, 17.129703], [3.099638, -0.31874, 15.125819], [1.675626, -0.505722, 17.125546], [6.606004, 5.144826, 15.127473], [3.873691, -1.439213, 17.080537], [2.724762, 2.106636, 15.143669], [7.478328, 4.003656, 17.125979], [5.063638, 1.168489, 15.128137], [3.704986, 1.057915, 17.083229], [2.388266, 4.535315, 11.158996], [5.924715, 0.057373, 13.124294], [4.680749, 3.635358, 11.158887], [3.275315, 3.424581, 13.118017], [6.981336, 2.710709, 11.153312], [5.566993, 2.51271, 13.107209], [3.100825, -0.339638, 11.164714], [1.682966, -0.555157, 13.107121], [6.621151, 5.155137, 11.164574], [5.211965, 4.953296, 13.124301], [2.754991, 2.100642, 11.158857], [1.339818, 1.895205, 13.107083], [5.044675, 1.176338, 11.16403], [3.631058, 0.982773, 13.124139], [2.346377, 4.504745, 7.141693], [7.144016, 6.504898, 9.134129], [4.67561, 3.680052, 7.142451], [3.273591, 3.422194, 9.097314], [0.802133, 0.566166, 7.354093], [5.537364, 2.505769, 9.159445], [4.330107, 6.014982, 7.150677], [1.700432, -0.578595, 9.159886], [6.675506, 5.179549, 7.150561], [5.243216, 4.950437, 9.134941], [2.795756, 2.075633, 7.1451], [1.347167, 1.919355, 9.160372], [4.990332, 1.208003, 7.149132], [3.612441, 0.952819, 9.135854]]}}, {"cell": "Σ7(0001) twist boundary with one I", "site": "in place of one Co, 0.0 Å from site 6, with like sites only 2.42 Å apart, 12 neighbours at 2.54–2.62 Å and the next at 3.49", "energy_from_the_grain_eV": 0.142, "dft_version": "0.2.0", "k_mesh": [5, 5, 2], "energy_eV": -433438.73969049857, "stress_GPa": [[-3.9463, 0.0051, -0.0481], [0.0051, -3.9848, -0.0597], [-0.0481, -0.0597, -5.7721]], "total_site_moment_bohr_magnetons": 156.76, "start_made_by": "relaxation in the learned potential PET-OMat", "start_angstrom": {"symbols": ["Co", "Co", "Co", "Co", "Co", "Co", "Co", "Co", "Co", "Co", "Co", "Co", "Co", "Co", "Co", "Co", "Co", "Co", "Co", "Co", "Co", "Co", "Co", "Co", "Co", "Co", "Co", "Co", "Co", "Co", "Co", "Co", "Co", "Co", "Co", "Co", "Co", "Co", "Co", "Co", "Co", "Co", "Co", "Co", "Co", "Co", "Co", "Co", "Co", "Co", "Co", "Co", "Co", "Co", "Co", "Co", "Co", "Co", "Co", "Co", "Co", "Co", "Co", "Co", "Co", "I", "Co", "Co", "Co", "Co", "Co", "Co", "Co", "Co", "Co", "Co", "Co", "Co", "Co", "Co", "Co", "Co", "Co", "Co"], "cell": [[6.178, 2.140122, 0.0], [1.2356, 6.420366, 0.0], [1.2356, -3.56687, 24.167073]], "positions": [[3.108761, 3.244571, 21.197294], [8.092647, 4.745868, 19.236681], [3.102697, -1.056141, 21.166462], [1.840618, -1.734734, 19.188752], [4.296584, 1.090818, 21.196685], [3.062723, 0.344303, 19.182581], [5.56813, 3.196832, 21.198494], [4.323716, 2.509844, 19.232105], [5.558138, -1.055392, 21.196962], [5.597547, 4.54544, 19.236873], [6.78552, 1.071256, 21.166833], [5.445557, 0.384827, 19.229934], [8.026894, 3.239211, 21.168814], [6.835745, 2.505223, 19.196285], [0.614954, 0.372504, 1.009076], [8.034602, 4.647087, 23.211781], [1.849567, 2.508162, 1.00195], [1.849932, -1.76646, 23.218695], [3.089307, 4.644967, 1.00932], [3.087362, 0.364894, 23.219401], [4.330262, 6.791317, 1.009139], [4.324091, 2.509495, 23.231365], [4.325331, 2.509309, 0.988931], [4.319187, -1.772174, 23.211397], [5.563341, 4.654404, 1.001358], [5.560632, 0.374814, 23.211724], [6.799867, 6.785341, 1.001443], [6.800748, 2.510519, 23.218811], [0.549659, 0.276712, 4.98552], [5.541514, 1.77302, 3.022103], [1.819135, 2.514378, 5.031214], [0.624961, 1.780717, 3.053922], [3.204455, 4.631438, 4.982579], [1.863908, 3.946279, 3.052047], [3.045268, 0.470578, 4.990672], [3.09027, 6.075398, 3.024541], [4.328142, 2.506838, 4.988766], [3.082609, 1.821355, 3.023985], [5.588044, 4.676239, 5.032689], [4.354229, 3.927184, 3.021951], [6.810406, 6.749481, 5.029309], [5.545345, 6.076489, 3.053834], [1.36612, -1.675422, 15.130613], [6.217961, 0.233804, 17.113808], [4.855008, 3.78671, 15.240677], [3.458821, 3.579553, 17.155602], [7.139234, 2.884268, 15.131094], [5.716376, 2.696606, 17.153086], [3.233339, -0.07468, 15.211791], [1.862875, -0.359335, 17.108206], [6.865807, 5.356331, 15.212526], [4.138481, -1.173122, 17.101681], [2.915906, 2.303756, 15.164412], [7.632636, 4.131381, 17.114004], [5.233577, 1.359777, 15.157005], [3.845728, 1.20288, 17.144148], [2.574249, 4.746084, 11.100792], [6.165394, 0.308294, 13.088777], [4.838323, 3.767623, 11.024016], [3.380528, 3.574068, 13.080822], [7.152664, 2.908626, 11.101632], [5.76017, 2.633087, 13.082404], [3.249893, -0.100805, 11.018821], [1.799427, -0.327471, 13.071444], [6.867411, 5.358554, 11.041265], [5.394262, 5.148, 13.089862], [2.92972, 2.293852, 11.103259], [1.595592, 2.043789, 13.090934], [5.227187, 1.377801, 11.11026], [3.81444, 1.265856, 13.084753], [2.46382, 4.773194, 7.107158], [7.314452, 6.690104, 9.073496], [4.841524, 3.798605, 7.072471], [3.439467, 3.638731, 9.043207], [1.061052, 0.851133, 7.106768], [5.767968, 2.696547, 9.045405], [4.546557, 6.166297, 7.112807], [1.859964, -0.350368, 9.070732], [6.808473, 5.357052, 7.112836], [5.407636, 5.12731, 9.084193], [2.961212, 2.291472, 7.06636], [1.535323, 2.105668, 9.072584], [5.207846, 1.419088, 7.066568], [3.804203, 1.176097, 9.043741]]}, "relaxed_by_dft_angstrom": {"symbols": ["Co", "Co", "Co", "Co", "Co", "Co", "Co", "Co", "Co", "Co", "Co", "Co", "Co", "Co", "Co", "Co", "Co", "Co", "Co", "Co", "Co", "Co", "Co", "Co", "Co", "Co", "Co", "Co", "Co", "Co", "Co", "Co", "Co", "Co", "Co", "Co", "Co", "Co", "Co", "Co", "Co", "Co", "Co", "Co", "Co", "Co", "Co", "Co", "Co", "Co", "Co", "Co", "Co", "Co", "Co", "Co", "Co", "Co", "Co", "Co", "Co", "Co", "Co", "Co", "Co", "I", "Co", "Co", "Co", "Co", "Co", "Co", "Co", "Co", "Co", "Co", "Co", "Co", "Co", "Co", "Co", "Co", "Co", "Co"], "cell": [[6.178, 2.140122, 0.0], [1.2356, 6.420366, 0.0], [1.2356, -3.56687, 24.167073]], "positions": [[3.114177, 3.241946, 21.213722], [8.108028, 4.738837, 19.249264], [3.107528, -1.060079, 21.18355], [1.853308, -1.737225, 19.19966], [4.302528, 1.08622, 21.21477], [3.070571, 0.340954, 19.204173], [5.572439, 3.18887, 21.221608], [4.333672, 2.506994, 19.248174], [5.567356, -1.058412, 21.212967], [5.619848, 4.535079, 19.271146], [6.793704, 1.067045, 21.181984], [5.453944, 0.379467, 19.249775], [8.030183, 3.233837, 21.183025], [6.841755, 2.494892, 19.207555], [0.615948, 0.369924, 1.017116], [8.038983, 4.642459, 23.214207], [1.849837, 2.504926, 1.008673], [1.854284, -1.769713, 23.220213], [3.090408, 4.64033, 1.016156], [3.090179, 0.361483, 23.221529], [4.332945, 6.78766, 1.015249], [4.326214, 2.506768, 23.235157], [4.326809, 2.505949, 0.993764], [4.322543, -1.774864, 23.212944], [5.565464, 4.650584, 1.007204], [5.563942, 0.37235, 23.21401], [6.801393, 6.78124, 1.008418], [6.805038, 2.506339, 23.221151], [0.550504, 0.263053, 4.968666], [5.541971, 1.769216, 3.010438], [1.818132, 2.512204, 5.022808], [0.623794, 1.778085, 3.046606], [3.212788, 4.627952, 4.968662], [1.86432, 3.941936, 3.043624], [3.042486, 0.471518, 4.97503], [3.091117, 6.070501, 3.01713], [4.329282, 2.503419, 4.982938], [3.083143, 1.818113, 3.011633], [5.590673, 4.671161, 5.032614], [4.356855, 3.923834, 3.009519], [6.808175, 6.743511, 5.020837], [5.546722, 6.071279, 3.045694], [1.357751, -1.667026, 15.131844], [6.21415, 0.241777, 17.132255], [4.855163, 3.808788, 15.262689], [3.451847, 3.579531, 17.168948], [7.135607, 2.897165, 15.1318], [5.708226, 2.705238, 17.172258], [3.23533, -0.076071, 15.233772], [1.853614, -0.347454, 17.131902], [6.842647, 5.366759, 15.248429], [4.120485, -1.161946, 17.160041], [2.913585, 2.31061, 15.149588], [7.618874, 4.144226, 17.135786], [5.222584, 1.37042, 15.158068], [3.834414, 1.214599, 17.17394], [2.576321, 4.748125, 11.076981], [6.176236, 0.306369, 13.104893], [4.844258, 3.765942, 10.95584], [3.40698, 3.575953, 13.093097], [7.150579, 2.91012, 11.078753], [5.747553, 2.621571, 13.098458], [3.250479, -0.112578, 10.955247], [1.791261, -0.311483, 13.089894], [6.86248, 5.362111, 10.973883], [5.396537, 5.151065, 13.097785], [2.930313, 2.290797, 11.087965], [1.580065, 2.071109, 13.10724], [5.225605, 1.373293, 11.08556], [3.796133, 1.244993, 13.097024], [2.44924, 4.790293, 7.072437], [7.321533, 6.688073, 9.067549], [4.827621, 3.795435, 7.055534], [3.434259, 3.640193, 9.034636], [1.06557, 0.864079, 7.073378], [5.763789, 2.692108, 9.036915], [4.543904, 6.164653, 7.089167], [1.851109, -0.344488, 9.0599], [6.810025, 5.359849, 7.089286], [5.40469, 5.134195, 9.070414], [2.965306, 2.289497, 7.043948], [1.533033, 2.102541, 9.069563], [5.206425, 1.429687, 7.038739], [3.80446, 1.183247, 9.039528]]}}, {"cell": "Σ7(0001) twist boundary with one I", "site": "in place of one Co, 0.0 Å from site 3, 12 neighbours at 2.48–2.65 Å and the next at 3.47", "energy_from_the_grain_eV": 0.21, "dft_version": "0.2.0", "k_mesh": [5, 5, 2], "energy_eV": -433438.6711325882, "stress_GPa": [[-3.9966, -0.0049, 0.0047], [-0.0049, -3.9888, -0.0165], [0.0047, -0.0165, -5.7976]], "total_site_moment_bohr_magnetons": 156.7, "start_made_by": "relaxation in the learned potential PET-OMat", "start_angstrom": {"symbols": ["Co", "Co", "Co", "Co", "Co", "Co", "Co", "Co", "Co", "Co", "Co", "Co", "Co", "Co", "Co", "Co", "Co", "Co", "Co", "Co", "Co", "Co", "Co", "Co", "Co", "Co", "Co", "Co", "Co", "Co", "Co", "Co", "Co", "Co", "Co", "Co", "I", "Co", "Co", "Co", "Co", "Co", "Co", "Co", "Co", "Co", "Co", "Co", "Co", "Co", "Co", "Co", "Co", "Co", "Co", "Co", "Co", "Co", "Co", "Co", "Co", "Co", "Co", "Co", "Co", "Co", "Co", "Co", "Co", "Co", "Co", "Co", "Co", "Co", "Co", "Co", "Co", "Co", "Co", "Co", "Co", "Co", "Co", "Co"], "cell": [[6.178, 2.140122, 0.0], [1.2356, 6.420366, 0.0], [1.2356, -3.56687, 24.167073]], "positions": [[3.116171, 3.238396, 21.158611], [8.108795, 4.736418, 19.199975], [3.112164, -1.064967, 21.128055], [1.848513, -1.739034, 19.158129], [4.304483, 1.084651, 21.158611], [3.070893, 0.335419, 19.158129], [5.575526, 3.190632, 21.158611], [4.33206, 2.50456, 19.20006], [5.56766, -1.06231, 21.157647], [5.612138, 4.538248, 19.199975], [6.793108, 1.06554, 21.128055], [5.453247, 0.379135, 19.199975], [8.033309, 3.232862, 21.128055], [6.841173, 2.496927, 19.158129], [0.625298, 0.378715, 0.95215], [8.042519, 4.640798, 23.166365], [1.848839, 2.503003, 0.949359], [1.85599, -1.7708, 23.170143], [3.084075, 4.637576, 0.95215], [3.094666, 0.357777, 23.170143], [4.344406, 6.77763, 0.95215], [4.33206, 2.50456, 23.184376], [4.33206, 2.50456, 0.94157], [4.326867, -1.776912, 23.166365], [5.572322, 4.655871, 0.949359], [5.569193, 0.369548, 23.166365], [6.810619, 6.775172, 0.949359], [6.809925, 2.506336, 23.170143], [0.663513, 0.289007, 4.938236], [5.593142, 1.756981, 2.906595], [1.744077, 2.47344, 5.068848], [0.619974, 1.792066, 3.02031], [3.14266, 4.715525, 4.938236], [1.862741, 3.926289, 3.02031], [3.012008, 0.369026, 4.938236], [3.09646, 6.07143, 2.939443], [4.33206, 2.50456, 5.047573], [3.054097, 1.78622, 2.906595], [5.599101, 4.761379, 5.068848], [4.348941, 3.970479, 2.906595], [6.888603, 6.699226, 5.068848], [5.571066, 6.075568, 3.02031], [1.360035, -1.677924, 15.126823], [6.208894, 0.234332, 17.085404], [4.87254, 3.840815, 15.155875], [3.462254, 3.588645, 17.126582], [7.138336, 2.889407, 15.126823], [5.705809, 2.715792, 17.126582], [3.262209, -0.11817, 15.126823], [1.86086, -0.348936, 17.085137], [6.80326, 5.358056, 15.12996], [4.124118, -1.155305, 17.085404], [2.90459, 2.304501, 15.155875], [7.605568, 4.154409, 17.085404], [5.219051, 1.368363, 15.155875], [3.828117, 1.209243, 17.126582], [2.565286, 4.748468, 11.162501], [6.099382, 0.265654, 13.119992], [4.859824, 3.829734, 11.173626], [3.449497, 3.621, 13.111257], [7.158727, 2.912676, 11.162501], [5.740208, 2.710661, 13.111257], [3.272166, -0.147465, 11.162501], [1.86086, -0.348936, 13.102748], [6.80326, 5.358056, 11.179234], [5.387348, 5.154559, 13.119992], [2.920545, 2.299029, 11.173626], [1.509449, 2.093466, 13.119992], [5.215812, 1.384916, 11.173626], [3.806475, 1.182018, 13.111257], [2.483766, 4.765181, 7.147298], [7.320909, 6.679251, 9.143959], [4.859958, 3.85504, 7.24855], [3.442347, 3.643203, 9.144108], [1.035962, 0.834796, 7.147298], [5.763011, 2.705753, 9.144108], [4.534051, 6.193946, 7.147298], [1.86086, -0.348936, 9.121895], [6.80326, 5.358056, 7.160387], [5.400245, 5.145754, 9.143959], [2.898561, 2.286493, 7.24855], [1.510625, 2.109039, 9.143959], [5.237661, 1.372147, 7.24855], [3.790823, 1.164724, 9.144108]]}, "relaxed_by_dft_angstrom": {"symbols": ["Co", "Co", "Co", "Co", "Co", "Co", "Co", "Co", "Co", "Co", "Co", "Co", "Co", "Co", "Co", "Co", "Co", "Co", "Co", "Co", "Co", "Co", "Co", "Co", "Co", "Co", "Co", "Co", "Co", "Co", "Co", "Co", "Co", "Co", "Co", "Co", "I", "Co", "Co", "Co", "Co", "Co", "Co", "Co", "Co", "Co", "Co", "Co", "Co", "Co", "Co", "Co", "Co", "Co", "Co", "Co", "Co", "Co", "Co", "Co", "Co", "Co", "Co", "Co", "Co", "Co", "Co", "Co", "Co", "Co", "Co", "Co", "Co", "Co", "Co", "Co", "Co", "Co", "Co", "Co", "Co", "Co", "Co", "Co"], "cell": [[6.178, 2.140122, 0.0], [1.2356, 6.420366, 0.0], [1.2356, -3.56687, 24.167073]], "positions": [[3.114771, 3.235651, 21.175524], [8.109224, 4.744987, 19.196001], [3.111103, -1.064133, 21.138713], [1.845864, -1.735283, 19.155218], [4.307561, 1.084811, 21.175524], [3.068969, 0.33125, 19.155218], [5.573848, 3.193217, 21.175524], [4.33206, 2.50456, 19.195195], [5.56766, -1.06231, 21.179031], [5.619345, 4.533592, 19.196001], [6.79436, 1.066042, 21.138713], [5.445611, 0.375222, 19.196001], [8.033118, 3.231526, 21.138713], [6.845746, 2.497346, 19.155218], [0.633189, 0.381167, 0.973408], [8.046534, 4.638311, 23.151853], [1.843585, 2.504311, 0.969026], [1.853198, -1.770582, 23.146415], [3.078007, 4.643183, 0.973408], [3.095872, 0.355251, 23.146415], [4.342584, 6.769572, 0.973408], [4.33206, 2.50456, 23.163395], [4.33206, 2.50456, 0.956481], [4.322706, -1.779145, 23.151853], [5.576082, 4.659766, 0.969026], [5.56934, 0.374269, 23.151853], [6.812113, 6.769968, 0.969026], [6.81151, 2.508644, 23.146415], [0.634334, 0.248201, 4.997877], [5.60718, 1.758727, 2.861211], [1.703337, 2.450401, 5.071239], [0.610946, 1.791715, 3.001933], [3.192587, 4.710659, 4.997877], [1.867559, 3.918646, 3.001933], [2.991259, 0.414698, 4.997877], [3.09646, 6.07143, 2.965511], [4.33206, 2.50456, 5.001011], [3.04859, 1.77319, 2.861211], [5.599519, 4.808181, 5.071239], [4.34041, 3.981763, 2.861211], [6.928925, 6.675464, 5.071239], [5.575276, 6.083562, 3.001933], [1.359399, -1.678258, 15.121671], [6.211673, 0.232756, 17.085214], [4.871076, 3.839251, 15.153792], [3.463169, 3.588174, 17.13104], [7.138364, 2.890125, 15.121671], [5.704943, 2.715234, 17.13104], [3.262817, -0.118554, 15.121671], [1.86086, -0.348936, 17.089503], [6.80326, 5.358056, 15.128651], [4.124093, -1.152112, 17.085214], [2.906675, 2.304016, 15.153792], [7.602814, 4.152791, 17.085214], [5.218428, 1.370412, 15.153792], [3.828068, 1.210271, 17.13104], [2.564945, 4.747203, 11.158889], [6.099515, 0.266776, 13.124655], [4.861841, 3.824875, 11.162105], [3.44991, 3.621196, 13.112842], [7.157803, 2.913604, 11.158889], [5.740171, 2.710206, 13.112842], [3.273432, -0.147128, 11.158889], [1.86086, -0.348936, 13.106156], [6.80326, 5.358056, 11.181732], [5.38631, 5.154112, 13.124655], [2.923743, 2.303206, 11.162105], [1.510355, 2.092791, 13.124655], [5.210596, 1.385598, 11.162105], [3.806099, 1.182277, 13.112842], [2.472685, 4.780282, 7.161962], [7.322418, 6.679911, 9.153911], [4.86071, 3.848243, 7.218672], [3.444845, 3.640097, 9.132478], [1.054581, 0.836843, 7.161962], [5.759072, 2.705141, 9.132478], [4.526514, 6.176798, 7.161962], [1.86086, -0.348936, 9.124365], [6.80326, 5.358056, 7.1803], [5.398921, 5.146732, 9.153911], [2.904071, 2.290543, 7.218672], [1.510441, 2.107402, 9.153911], [5.231399, 1.374894, 7.218672], [3.792263, 1.168441, 9.132478]]}}], "run_times": ["r²SCAN lattice constants in the DFT code (2 atoms): 114 s on 16 vCPUs (AMD EPYC).", "r²SCAN equation of state in the DFT code (2 atoms): 35 s on 16 vCPUs (AMD EPYC).", "vibrations with the learned potential PET-OMat (96 atoms): 72 s on 16 vCPUs (AMD EPYC).", "search for sites, and vibrations, with the learned potential PET-OMat, 4 runs (80 to 96 atoms): 59 to 176 s each on 16 vCPUs (AMD EPYC, Intel Xeon).", "r²SCAN relaxation, 13 runs (80 to 96 atoms): 153 to 2,329 s each on 60 vCPUs (AMD EPYC).", "search for the boundary's structure with the learned potential PET-OMat, 3 runs (80 to 96 atoms): 78 to 117 s each on 16 vCPUs (Intel Xeon).", "r²SCAN relaxation (84 atoms): 2,105 s on 16 vCPUs (Intel Xeon)."]}